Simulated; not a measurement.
{"material": "W in Pt at 750 K", "family": "solutes at the grain boundaries of a chip's metals", "design": {"metal": "Pt", "solute": "W", "kelvin": 750}, "subject": "A solute's segregation to high-angle grain boundaries of a metal", "method": "The DFT code: r²SCAN with PAW at 420 eV and Gaussian smearing of 0.2 eV, extrapolated to none, with spin where the host is Ni, and a starting spin on solutes that may keep one. One solute lies in a cube of 108 atoms, or at one of three high-angle boundaries in a periodic bicrystal of 88 to 100. The learned potential PET-OMat (or PET-MAD, for O and F in Ni) picks up to four sites at each, and DFT relaxes them. The boundaries' widths, the harmonic vibrations and the thermal expansion come from such a potential. White and Coghlan's isotherm combines the sites. Each energy is corrected, from DFT's stress, for the strain that the cell would release if the grain could swell or the boundary widen. The boundary's stiffness is the potential's.", "check_against_measurements": {"summary": "Fourteen pairs, eleven in Cu or Ni and one each in Al, Pt and Nb, were compared with tracer diffusion, Auger spectra, microanalysis and boundary energies (among them Divinski and co-workers' on Ag, Bi, Ge and Ni in Cu), whose methods can differ by 0.3 eV, and by 0.9 for Fe in Cu. The change between two solutes, which was tested only in Cu and Ni, was 0.28 eV off, against 0.46 for predicting no change (in Cu alone, 0.27 against 0.34), with 17 of 18 large changes in the right direction, and our values were on average 0.2 eV too strong, and up to 0.5, or 0.7 for Co in Nb, a metal that isn't offered because one of our boundaries in it is unsound. The measured values were about 0.6 of ours, so the error grows with the strength, and none stronger than −1.1 eV was checked outside Fe. In Fe, which isn't offered, ten pairs did worse than predicting no change (0.55 against 0.35). Six more pairs, whose measurements are probably only bounds, came out 0.2 to 0.7 eV stronger than those, and nothing checks a solute in Ag, the deepest site or the added volume. The clean boundaries' energies, which the reports print, failed a check against hot metals (0.92 J/m² in Cu, against 0.63).", "properties": {"free energy of segregation to the boundaries": {"bar": "missed, with an error in a change of 0.28 eV on the fourteen pairs that we picked after seeing the measurements and before calculating, which is just at the bar and beats the 0.46 of predicting no change, and of 0.47 eV, with 12 of 18 large changes in the right direction, under the rules as first written, where predicting no change gives 0.39", "least_change_taken_as_resolved": "0.55 eV"}}, "failed": {"a clean boundary's energy": "an error in a change of 0.60 in the logarithm, against a bar of 0.30 and 0.50 for predicting no change"}}, "limits": "Three ordered boundaries stand for a polycrystal's. The sites fill independently, so solutes neither attract nor repel one another, beyond their own images 7 to 10 Å away. Whether the solute would dissolve or precipitate isn't tested. A site is set aside if the boundary rebuilds around it and stays so without the solute. In the small cell one grain can slide about 1 Å towards a solute. Such sites are kept, and their number is rough. A solute with no preference comes out near −0.05 eV, since the sites that are counted can make several monolayers. A solute with spin starts from one state in each cell, and no lower one is sought. In test cells of non-magnetic metals, of which only Cu's had a grain boundary, other starts lowered none by more than 0.13 eV, except Co in Au (0.7 eV).", "values": [{"property": "volume that one dissolved atom adds", "value": -0.119, "unit": "Å³"}, {"property": "free energy of segregation to the boundaries", "value": 0.04, "unit": "eV"}, {"property": "segregation energy at the deepest site that was calculated", "value": -0.3, "unit": "eV"}], "free_energy_of_segregation_eV_by_kelvin": {"400": -0.027, "500": -0.006, "600": 0.013, "700": 0.031, "800": 0.049, "900": 0.066}, "report": "Pt is fcc here, with a = 3.940 Å and a bulk modulus of 272 GPa.\nIn the grain, W (in place of one Pt, 12 neighbours at 2.74 Å and the next at 3.97) changes the volume by -0.12 Å³, or -1% of one Pt atom's. The learned potential PET-OMat relaxed that cell, and r²SCAN relaxed it further.\nThe energy to move one W from the grain to each site, without vibrations, so that a negative one attracts it. The learned potential PET-OMat picked and first relaxed these sites, and r²SCAN in the DFT code relaxed them further wherever its forces asked for that. A site's number names a place in that clean boundary, and is the same for every solute in this metal. Its count can take in other sites that are nearly alike.\n  Σ5(210) tilt, clean 0.95 J/m² at 0 K:\n    -0.18 eV, counted as 5.8 sites/nm² (in place of one Pt, 0.0 Å from site 1, 10 neighbours at 2.41–3.06 Å and the next at 3.75)\n    -0.15 eV, counted as 5.8 sites/nm² (in place of one Pt, 0.1 Å from site 2, 10 neighbours at 2.41–2.88 Å and the next at 3.78)\n    -0.03 eV, counted as 5.8 sites/nm² (in place of one Pt, 0.1 Å from site 6, 12 neighbours at 2.65–2.80 Å and the next at 3.89)\n  Σ9(221) tilt, clean 0.64 J/m² at 0 K:\n    -0.01 eV, counted as 4.3 sites/nm² (in place of one Pt, 0.0 Å from site 8, with like sites only 2.78 Å apart, 12 neighbours at 2.68–2.81 Å and the next at 3.93)\n    +0.00 eV, counted as 4.3 sites/nm² (in place of one Pt, 0.0 Å from site 5, with like sites only 2.76 Å apart, 12 neighbours at 2.72–2.85 Å and the next at 3.85)\n    +0.01 eV, counted as 4.3 sites/nm² (in place of one Pt, 0.0 Å from site 1, with like sites only 2.79 Å apart, 10 neighbours at 2.53–2.76 Å and the next at 3.84)\n  Σ5(100) twist, clean 0.62 J/m² at 0 K:\n    -0.30 eV, counted as 2.6 sites/nm² (in place of one Pt, 0.0 Å from site 4, 12 neighbours at 2.71–2.73 Å and the next at 3.99)\n    -0.05 eV, counted as 20.6 sites/nm² (in place of one Pt, 0.1 Å from site 3, with like sites only 2.73 Å apart, 12 neighbours at 2.68–2.88 Å and the next at 3.93)\n    +0.21 eV, counted as 20.6 sites/nm² (in place of one Pt, 0.1 Å from site 1, with like sites only 2.56 Å apart, 10 neighbours at 2.49–2.91 Å and the next at 3.63)\nTo the three boundaries together, at 750 K and a quarter of a monolayer, the free energy of segregation is +0.04 eV. It would be -0.11 without the vibrations and thermal expansion, which are the learned potential's, on the structures that it relaxed.", "cells": [{"cell": "clean grain", "k_mesh": [6, 6, 6], "energy_eV": -1353972.806777636, "stress_GPa": [[-0.2623, 0.0, -0.0], [0.0, -0.2623, 0.0], [-0.0, 0.0, -0.2623]], "total_site_moment_bohr_magnetons": 0.0, "start_made_by": "the ideal lattice", "start_angstrom": {"symbols": ["Pt", "Pt", "Pt", "Pt", "Pt", "Pt", "Pt", "Pt", "Pt", "Pt", "Pt", "Pt", "Pt", "Pt", "Pt", "Pt", "Pt", "Pt", "Pt", "Pt", "Pt", "Pt", "Pt", "Pt", "Pt", "Pt", "Pt", "Pt", "Pt", "Pt", "Pt", "Pt", "Pt", "Pt", "Pt", "Pt", "Pt", "Pt", "Pt", "Pt", "Pt", "Pt", "Pt", "Pt", "Pt", "Pt", "Pt", "Pt", "Pt", "Pt", "Pt", "Pt", "Pt", "Pt", "Pt", "Pt", "Pt", "Pt", "Pt", "Pt", "Pt", "Pt", "Pt", "Pt", "Pt", "Pt", "Pt", "Pt", "Pt", "Pt", "Pt", "Pt", "Pt", "Pt", "Pt", "Pt", "Pt", "Pt", "Pt", "Pt", "Pt", "Pt", "Pt", "Pt", "Pt", "Pt", "Pt", "Pt", "Pt", "Pt", "Pt", "Pt", "Pt", "Pt", "Pt", "Pt", "Pt", "Pt", "Pt", "Pt", "Pt", "Pt", "Pt", "Pt", "Pt", "Pt", "Pt", "Pt"], "cell": [[11.8194, 0.0, 0.0], [0.0, 11.8194, 0.0], [0.0, 0.0, 11.8194]], "positions": [[0.0, 0.0, 0.0], [0.0, 1.9699, 1.9699], [1.9699, 0.0, 1.9699], [1.9699, 1.9699, 0.0], [0.0, 0.0, 3.9398], [0.0, 1.9699, 5.9097], [1.9699, 0.0, 5.9097], [1.9699, 1.9699, 3.9398], [0.0, 0.0, 7.8796], [0.0, 1.9699, 9.8495], [1.9699, 0.0, 9.8495], [1.9699, 1.9699, 7.8796], [0.0, 3.9398, 0.0], [0.0, 5.9097, 1.9699], [1.9699, 3.9398, 1.9699], [1.9699, 5.9097, 0.0], [0.0, 3.9398, 3.9398], [0.0, 5.9097, 5.9097], [1.9699, 3.9398, 5.9097], [1.9699, 5.9097, 3.9398], [0.0, 3.9398, 7.8796], [0.0, 5.9097, 9.8495], [1.9699, 3.9398, 9.8495], [1.9699, 5.9097, 7.8796], [0.0, 7.8796, 0.0], [0.0, 9.8495, 1.9699], [1.9699, 7.8796, 1.9699], [1.9699, 9.8495, 0.0], [0.0, 7.8796, 3.9398], [0.0, 9.8495, 5.9097], [1.9699, 7.8796, 5.9097], [1.9699, 9.8495, 3.9398], [0.0, 7.8796, 7.8796], [0.0, 9.8495, 9.8495], [1.9699, 7.8796, 9.8495], [1.9699, 9.8495, 7.8796], [3.9398, 0.0, 0.0], [3.9398, 1.9699, 1.9699], [5.9097, 0.0, 1.9699], [5.9097, 1.9699, 0.0], [3.9398, 0.0, 3.9398], [3.9398, 1.9699, 5.9097], [5.9097, 0.0, 5.9097], [5.9097, 1.9699, 3.9398], [3.9398, 0.0, 7.8796], [3.9398, 1.9699, 9.8495], [5.9097, 0.0, 9.8495], [5.9097, 1.9699, 7.8796], [3.9398, 3.9398, 0.0], [3.9398, 5.9097, 1.9699], [5.9097, 3.9398, 1.9699], [5.9097, 5.9097, 0.0], [3.9398, 3.9398, 3.9398], [3.9398, 5.9097, 5.9097], [5.9097, 3.9398, 5.9097], [5.9097, 5.9097, 3.9398], [3.9398, 3.9398, 7.8796], [3.9398, 5.9097, 9.8495], [5.9097, 3.9398, 9.8495], [5.9097, 5.9097, 7.8796], [3.9398, 7.8796, 0.0], [3.9398, 9.8495, 1.9699], [5.9097, 7.8796, 1.9699], [5.9097, 9.8495, 0.0], [3.9398, 7.8796, 3.9398], [3.9398, 9.8495, 5.9097], [5.9097, 7.8796, 5.9097], [5.9097, 9.8495, 3.9398], [3.9398, 7.8796, 7.8796], [3.9398, 9.8495, 9.8495], [5.9097, 7.8796, 9.8495], [5.9097, 9.8495, 7.8796], [7.8796, 0.0, 0.0], [7.8796, 1.9699, 1.9699], [9.8495, 0.0, 1.9699], [9.8495, 1.9699, 0.0], [7.8796, 0.0, 3.9398], [7.8796, 1.9699, 5.9097], [9.8495, 0.0, 5.9097], [9.8495, 1.9699, 3.9398], [7.8796, 0.0, 7.8796], [7.8796, 1.9699, 9.8495], [9.8495, 0.0, 9.8495], [9.8495, 1.9699, 7.8796], [7.8796, 3.9398, 0.0], [7.8796, 5.9097, 1.9699], [9.8495, 3.9398, 1.9699], [9.8495, 5.9097, 0.0], [7.8796, 3.9398, 3.9398], [7.8796, 5.9097, 5.9097], [9.8495, 3.9398, 5.9097], [9.8495, 5.9097, 3.9398], [7.8796, 3.9398, 7.8796], [7.8796, 5.9097, 9.8495], [9.8495, 3.9398, 9.8495], [9.8495, 5.9097, 7.8796], [7.8796, 7.8796, 0.0], [7.8796, 9.8495, 1.9699], [9.8495, 7.8796, 1.9699], [9.8495, 9.8495, 0.0], [7.8796, 7.8796, 3.9398], [7.8796, 9.8495, 5.9097], [9.8495, 7.8796, 5.9097], [9.8495, 9.8495, 3.9398], [7.8796, 7.8796, 7.8796], [7.8796, 9.8495, 9.8495], [9.8495, 7.8796, 9.8495], [9.8495, 9.8495, 7.8796]]}, "relaxed_by_dft_angstrom": {"symbols": ["Pt", "Pt", "Pt", "Pt", "Pt", "Pt", "Pt", "Pt", "Pt", "Pt", "Pt", "Pt", "Pt", "Pt", "Pt", "Pt", "Pt", "Pt", "Pt", "Pt", "Pt", "Pt", "Pt", "Pt", "Pt", "Pt", "Pt", "Pt", "Pt", "Pt", "Pt", "Pt", "Pt", "Pt", "Pt", "Pt", "Pt", "Pt", "Pt", "Pt", "Pt", "Pt", "Pt", "Pt", "Pt", "Pt", "Pt", "Pt", "Pt", "Pt", "Pt", "Pt", "Pt", "Pt", "Pt", "Pt", "Pt", "Pt", "Pt", "Pt", "Pt", "Pt", "Pt", "Pt", "Pt", "Pt", "Pt", "Pt", "Pt", "Pt", "Pt", "Pt", "Pt", "Pt", "Pt", "Pt", "Pt", "Pt", "Pt", "Pt", "Pt", "Pt", "Pt", "Pt", "Pt", "Pt", "Pt", "Pt", "Pt", "Pt", "Pt", "Pt", "Pt", "Pt", "Pt", "Pt", "Pt", "Pt", "Pt", "Pt", "Pt", "Pt", "Pt", "Pt", "Pt", "Pt", "Pt", "Pt"], "cell": [[11.8194, 0.0, 0.0], [0.0, 11.8194, 0.0], [0.0, 0.0, 11.8194]], "positions": [[-0.0, -0.0, -0.0], [-0.0, 1.9699, 1.9699], [1.9699, -0.0, 1.9699], [1.9699, 1.9699, -0.0], [-0.0, -0.0, 3.9398], [-0.0, 1.9699, 5.9097], [1.9699, -0.0, 5.9097], [1.9699, 1.9699, 3.9398], [-0.0, -0.0, 7.8796], [-0.0, 1.9699, 9.8495], [1.9699, -0.0, 9.8495], [1.9699, 1.9699, 7.8796], [-0.0, 3.9398, -0.0], [-0.0, 5.9097, 1.9699], [1.9699, 3.9398, 1.9699], [1.9699, 5.9097, -0.0], [-0.0, 3.9398, 3.9398], [-0.0, 5.9097, 5.9097], [1.9699, 3.9398, 5.9097], [1.9699, 5.9097, 3.9398], [-0.0, 3.9398, 7.8796], [-0.0, 5.9097, 9.8495], [1.9699, 3.9398, 9.8495], [1.9699, 5.9097, 7.8796], [-0.0, 7.8796, -0.0], [-0.0, 9.8495, 1.9699], [1.9699, 7.8796, 1.9699], [1.9699, 9.8495, -0.0], [-0.0, 7.8796, 3.9398], [-0.0, 9.8495, 5.9097], [1.9699, 7.8796, 5.9097], [1.9699, 9.8495, 3.9398], [-0.0, 7.8796, 7.8796], [-0.0, 9.8495, 9.8495], [1.9699, 7.8796, 9.8495], [1.9699, 9.8495, 7.8796], [3.9398, -0.0, -0.0], [3.9398, 1.9699, 1.9699], [5.9097, -0.0, 1.9699], [5.9097, 1.9699, -0.0], [3.9398, -0.0, 3.9398], [3.9398, 1.9699, 5.9097], [5.9097, -0.0, 5.9097], [5.9097, 1.9699, 3.9398], [3.9398, -0.0, 7.8796], [3.9398, 1.9699, 9.8495], [5.9097, -0.0, 9.8495], [5.9097, 1.9699, 7.8796], [3.9398, 3.9398, -0.0], [3.9398, 5.9097, 1.9699], [5.9097, 3.9398, 1.9699], [5.9097, 5.9097, -0.0], [3.9398, 3.9398, 3.9398], [3.9398, 5.9097, 5.9097], [5.9097, 3.9398, 5.9097], [5.9097, 5.9097, 3.9398], [3.9398, 3.9398, 7.8796], [3.9398, 5.9097, 9.8495], [5.9097, 3.9398, 9.8495], [5.9097, 5.9097, 7.8796], [3.9398, 7.8796, -0.0], [3.9398, 9.8495, 1.9699], [5.9097, 7.8796, 1.9699], [5.9097, 9.8495, -0.0], [3.9398, 7.8796, 3.9398], [3.9398, 9.8495, 5.9097], [5.9097, 7.8796, 5.9097], [5.9097, 9.8495, 3.9398], [3.9398, 7.8796, 7.8796], [3.9398, 9.8495, 9.8495], [5.9097, 7.8796, 9.8495], [5.9097, 9.8495, 7.8796], [7.8796, -0.0, -0.0], [7.8796, 1.9699, 1.9699], [9.8495, -0.0, 1.9699], [9.8495, 1.9699, -0.0], [7.8796, -0.0, 3.9398], [7.8796, 1.9699, 5.9097], [9.8495, -0.0, 5.9097], [9.8495, 1.9699, 3.9398], [7.8796, -0.0, 7.8796], [7.8796, 1.9699, 9.8495], [9.8495, -0.0, 9.8495], [9.8495, 1.9699, 7.8796], [7.8796, 3.9398, -0.0], [7.8796, 5.9097, 1.9699], [9.8495, 3.9398, 1.9699], [9.8495, 5.9097, -0.0], [7.8796, 3.9398, 3.9398], [7.8796, 5.9097, 5.9097], [9.8495, 3.9398, 5.9097], [9.8495, 5.9097, 3.9398], [7.8796, 3.9398, 7.8796], [7.8796, 5.9097, 9.8495], [9.8495, 3.9398, 9.8495], [9.8495, 5.9097, 7.8796], [7.8796, 7.8796, -0.0], [7.8796, 9.8495, 1.9699], [9.8495, 7.8796, 1.9699], [9.8495, 9.8495, -0.0], [7.8796, 7.8796, 3.9398], [7.8796, 9.8495, 5.9097], [9.8495, 7.8796, 5.9097], [9.8495, 9.8495, 3.9398], [7.8796, 7.8796, 7.8796], [7.8796, 9.8495, 9.8495], [9.8495, 7.8796, 9.8495], [9.8495, 9.8495, 7.8796]]}}, {"cell": "grain with one W", "site": "in place of one Pt, 12 neighbours at 2.74 Å and the next at 3.97", "energy_from_the_grain_eV": 0.0, "k_mesh": [6, 6, 6], "energy_eV": -1351835.1464413258, "stress_GPa": [[-0.2428, 0.0, -0.0], [0.0, -0.2428, -0.0], [-0.0, -0.0, -0.2428]], "total_site_moment_bohr_magnetons": 0.0, "start_made_by": "relaxation in the learned potential PET-OMat", "start_angstrom": {"symbols": ["W", "Pt", "Pt", "Pt", "Pt", "Pt", "Pt", "Pt", "Pt", "Pt", "Pt", "Pt", "Pt", "Pt", "Pt", "Pt", "Pt", "Pt", "Pt", "Pt", "Pt", "Pt", "Pt", "Pt", "Pt", "Pt", "Pt", "Pt", "Pt", "Pt", "Pt", "Pt", "Pt", "Pt", "Pt", "Pt", "Pt", "Pt", "Pt", "Pt", "Pt", "Pt", "Pt", "Pt", "Pt", "Pt", "Pt", "Pt", "Pt", "Pt", "Pt", "Pt", "Pt", "Pt", "Pt", "Pt", "Pt", "Pt", "Pt", "Pt", "Pt", "Pt", "Pt", "Pt", "Pt", "Pt", "Pt", "Pt", "Pt", "Pt", "Pt", "Pt", "Pt", "Pt", "Pt", "Pt", "Pt", "Pt", "Pt", "Pt", "Pt", "Pt", "Pt", "Pt", "Pt", "Pt", "Pt", "Pt", "Pt", "Pt", "Pt", "Pt", "Pt", "Pt", "Pt", "Pt", "Pt", "Pt", "Pt", "Pt", "Pt", "Pt", "Pt", "Pt", "Pt", "Pt", "Pt", "Pt"], "cell": [[11.8194, 0.0, 0.0], [0.0, 11.8194, 0.0], [0.0, 0.0, 11.8194]], "positions": [[0.001142, 0.002503, 0.005775], [0.001142, 1.937085, 1.940357], [1.935723, 0.002503, 1.940357], [1.935723, 1.937085, 0.005775], [0.001142, 0.002503, 3.958559], [0.001142, 1.977857, 5.915475], [1.976496, 0.002503, 5.915475], [1.964226, 1.965588, 3.936643], [0.001142, 0.002503, 7.872391], [0.001142, 1.937085, 9.890593], [1.935723, 0.002503, 9.890593], [1.964226, 1.965588, 7.894307], [0.001142, 3.955287, 0.005775], [0.001142, 5.912203, 1.981129], [1.964226, 3.933371, 1.96886], [1.976496, 5.912203, 0.005775], [0.001142, 3.93999, 3.943262], [0.001142, 5.912203, 5.915475], [1.969143, 3.940951, 5.915475], [1.969143, 5.912203, 3.944222], [0.001142, 3.93999, 7.887688], [0.001142, 5.912203, 9.849821], [1.964226, 3.933371, 9.86209], [1.969143, 5.912203, 7.886728], [0.001142, 7.869119, 0.005775], [0.001142, 9.887321, 1.940357], [1.964226, 7.891035, 1.96886], [1.935723, 9.887321, 0.005775], [0.001142, 7.884416, 3.943262], [0.001142, 9.846549, 5.915475], [1.969143, 7.883456, 5.915475], [1.964226, 9.858818, 3.936643], [0.001142, 7.884416, 7.887688], [0.001142, 9.887321, 9.890593], [1.964226, 7.891035, 9.86209], [1.964226, 9.858818, 7.894307], [3.953926, 0.002503, 0.005775], [3.932009, 1.965588, 1.96886], [5.910842, 0.002503, 1.981129], [5.910842, 1.977857, 0.005775], [3.938629, 0.002503, 3.943262], [3.939589, 1.970505, 5.915475], [5.910842, 0.002503, 5.915475], [5.910842, 1.970505, 3.944222], [3.938629, 0.002503, 7.887688], [3.932009, 1.965588, 9.86209], [5.910842, 0.002503, 9.849821], [5.910842, 1.970505, 7.886728], [3.938629, 3.93999, 0.005775], [3.939589, 5.912203, 1.973777], [5.910842, 3.940951, 1.973777], [5.910842, 5.912203, 0.005775], [3.936457, 3.937819, 3.941091], [3.939385, 5.912203, 5.915475], [5.910842, 3.940747, 5.915475], [5.910842, 5.912203, 3.944019], [3.936457, 3.937819, 7.889859], [3.939589, 5.912203, 9.857173], [5.910842, 3.940951, 9.857173], [5.910842, 5.912203, 7.886932], [3.938629, 7.884416, 0.005775], [3.932009, 9.858818, 1.96886], [5.910842, 7.883456, 1.973777], [5.910842, 9.846549, 0.005775], [3.936457, 7.886587, 3.941091], [3.939589, 9.853901, 5.915475], [5.910842, 7.88366, 5.915475], [5.910842, 9.853901, 3.944222], [3.936457, 7.886587, 7.889859], [3.932009, 9.858818, 9.86209], [5.910842, 7.883456, 9.857173], [5.910842, 9.853901, 7.886728], [7.867757, 0.002503, 0.005775], [7.889674, 1.965588, 1.96886], [9.88596, 0.002503, 1.940357], [9.88596, 1.937085, 0.005775], [7.883055, 0.002503, 3.943262], [7.882094, 1.970505, 5.915475], [9.845187, 0.002503, 5.915475], [9.857457, 1.965588, 3.936643], [7.883055, 0.002503, 7.887688], [7.889674, 1.965588, 9.86209], [9.88596, 0.002503, 9.890593], [9.857457, 1.965588, 7.894307], [7.883055, 3.93999, 0.005775], [7.882094, 5.912203, 1.973777], [9.857457, 3.933371, 1.96886], [9.845187, 5.912203, 0.005775], [7.885226, 3.937819, 3.941091], [7.882298, 5.912203, 5.915475], [9.85254, 3.940951, 5.915475], [9.85254, 5.912203, 3.944222], [7.885226, 3.937819, 7.889859], [7.882094, 5.912203, 9.857173], [9.857457, 3.933371, 9.86209], [9.85254, 5.912203, 7.886728], [7.883055, 7.884416, 0.005775], [7.889674, 9.858818, 1.96886], [9.857457, 7.891035, 1.96886], [9.88596, 9.887321, 0.005775], [7.885226, 7.886587, 3.941091], [7.882094, 9.853901, 5.915475], [9.85254, 7.883456, 5.915475], [9.857457, 9.858818, 3.936643], [7.885226, 7.886587, 7.889859], [7.889674, 9.858818, 9.86209], [9.857457, 7.891035, 9.86209], [9.857457, 9.858818, 7.894307]]}, "relaxed_by_dft_angstrom": {"symbols": ["W", "Pt", "Pt", "Pt", "Pt", "Pt", "Pt", "Pt", "Pt", "Pt", "Pt", "Pt", "Pt", "Pt", "Pt", "Pt", "Pt", "Pt", "Pt", "Pt", "Pt", "Pt", "Pt", "Pt", "Pt", "Pt", "Pt", "Pt", "Pt", "Pt", "Pt", "Pt", "Pt", "Pt", "Pt", "Pt", "Pt", "Pt", "Pt", "Pt", "Pt", "Pt", "Pt", "Pt", "Pt", "Pt", "Pt", "Pt", "Pt", "Pt", "Pt", "Pt", "Pt", "Pt", "Pt", "Pt", "Pt", "Pt", "Pt", "Pt", "Pt", "Pt", "Pt", "Pt", "Pt", "Pt", "Pt", "Pt", "Pt", "Pt", "Pt", "Pt", "Pt", "Pt", "Pt", "Pt", "Pt", "Pt", "Pt", "Pt", "Pt", "Pt", "Pt", "Pt", "Pt", "Pt", "Pt", "Pt", "Pt", "Pt", "Pt", "Pt", "Pt", "Pt", "Pt", "Pt", "Pt", "Pt", "Pt", "Pt", "Pt", "Pt", "Pt", "Pt", "Pt", "Pt", "Pt", "Pt"], "cell": [[11.8194, 0.0, 0.0], [0.0, 11.8194, 0.0], [0.0, 0.0, 11.8194]], "positions": [[0.001142, 0.002503, 0.005775], [0.001142, 1.937619, 1.940891], [1.936257, 0.002503, 1.940891], [1.936257, 1.937619, 0.005775], [0.001142, 0.002503, 3.973355], [0.001142, 1.981491, 5.915475], [1.98013, 0.002503, 5.915475], [1.963974, 1.965335, 3.936101], [0.001142, 0.002503, 7.857595], [0.001142, 1.937619, 9.89006], [1.936257, 0.002503, 9.89006], [1.963974, 1.965335, 7.894849], [0.001142, 3.970083, 0.005775], [0.001142, 5.912203, 1.984763], [1.963974, 3.932829, 1.968607], [1.98013, 5.912203, 0.005775], [0.001142, 3.940843, 3.944115], [0.001142, 5.912203, 5.915475], [1.970505, 3.940846, 5.915475], [1.970505, 5.912203, 3.944117], [0.001142, 3.940843, 7.886835], [0.001142, 5.912203, 9.846187], [1.963974, 3.932829, 9.862343], [1.970505, 5.912203, 7.886833], [0.001142, 7.854323, 0.005775], [0.001142, 9.886788, 1.940891], [1.963974, 7.891578, 1.968607], [1.936257, 9.886788, 0.005775], [0.001142, 7.883563, 3.944115], [0.001142, 9.842915, 5.915475], [1.970505, 7.883561, 5.915475], [1.963974, 9.859071, 3.936101], [0.001142, 7.883563, 7.886835], [0.001142, 9.886788, 9.89006], [1.963974, 7.891578, 9.862343], [1.963974, 9.859071, 7.894849], [3.968721, 0.002503, 0.005775], [3.931467, 1.965335, 1.968607], [5.910842, 0.002503, 1.984763], [5.910842, 1.981491, 0.005775], [3.939482, 0.002503, 3.944115], [3.939484, 1.971867, 5.915475], [5.910842, 0.002503, 5.915475], [5.910842, 1.971867, 3.944117], [3.939482, 0.002503, 7.886835], [3.931467, 1.965335, 9.862343], [5.910842, 0.002503, 9.846187], [5.910842, 1.971867, 7.886833], [3.939482, 3.940843, 0.005775], [3.939484, 5.912203, 1.975138], [5.910842, 3.940846, 1.975138], [5.910842, 5.912203, 0.005775], [3.936058, 3.93742, 3.940692], [3.939132, 5.912203, 5.915475], [5.910842, 3.940493, 5.915475], [5.910842, 5.912203, 3.943765], [3.936058, 3.93742, 7.890258], [3.939484, 5.912203, 9.855812], [5.910842, 3.940846, 9.855812], [5.910842, 5.912203, 7.887185], [3.939482, 7.883563, 0.005775], [3.931467, 9.859071, 1.968607], [5.910842, 7.883561, 1.975138], [5.910842, 9.842915, 0.005775], [3.936058, 7.886986, 3.940692], [3.939484, 9.85254, 5.915475], [5.910842, 7.883913, 5.915475], [5.910842, 9.85254, 3.944117], [3.936058, 7.886986, 7.890258], [3.931467, 9.859071, 9.862343], [5.910842, 7.883561, 9.855812], [5.910842, 9.85254, 7.886833], [7.852962, 0.002503, 0.005775], [7.890216, 1.965335, 1.968607], [9.885426, 0.002503, 1.940891], [9.885426, 1.937619, 0.005775], [7.882202, 0.002503, 3.944115], [7.882199, 1.971867, 5.915475], [9.841554, 0.002503, 5.915475], [9.857709, 1.965335, 3.936101], [7.882202, 0.002503, 7.886835], [7.890216, 1.965335, 9.862343], [9.885426, 0.002503, 9.89006], [9.857709, 1.965335, 7.894849], [7.882202, 3.940843, 0.005775], [7.882199, 5.912203, 1.975138], [9.857709, 3.932829, 1.968607], [9.841554, 5.912203, 0.005775], [7.885625, 3.93742, 3.940692], [7.882551, 5.912203, 5.915475], [9.851178, 3.940846, 5.915475], [9.851178, 5.912203, 3.944117], [7.885625, 3.93742, 7.890258], [7.882199, 5.912203, 9.855812], [9.857709, 3.932829, 9.862343], [9.851178, 5.912203, 7.886833], [7.882202, 7.883563, 0.005775], [7.890216, 9.859071, 1.968607], [9.857709, 7.891578, 1.968607], [9.885426, 9.886788, 0.005775], [7.885625, 7.886986, 3.940692], [7.882199, 9.85254, 5.915475], [9.851178, 7.883561, 5.915475], [9.857709, 9.859071, 3.936101], [7.885625, 7.886986, 7.890258], [7.890216, 9.859071, 9.862343], [9.857709, 7.891578, 9.862343], [9.857709, 9.859071, 7.894849]]}}, {"cell": "clean Σ5(210) tilt boundary", "k_mesh": [4, 4, 2], "energy_eV": -1103228.8338448205, "stress_GPa": [[5.284, 0.005, -0.0001], [0.005, 3.7323, -0.0756], [-0.0001, -0.0756, -1.5503]], "total_site_moment_bohr_magnetons": 0.0, "start_made_by": "relaxation in the learned potential PET-OMat", "start_angstrom": {"symbols": ["Pt", "Pt", "Pt", "Pt", "Pt", "Pt", "Pt", "Pt", "Pt", "Pt", "Pt", "Pt", "Pt", "Pt", "Pt", "Pt", "Pt", "Pt", "Pt", "Pt", "Pt", "Pt", "Pt", "Pt", "Pt", "Pt", "Pt", "Pt", "Pt", "Pt", "Pt", "Pt", "Pt", "Pt", "Pt", "Pt", "Pt", "Pt", "Pt", "Pt", "Pt", "Pt", "Pt", "Pt", "Pt", "Pt", "Pt", "Pt", "Pt", "Pt", "Pt", "Pt", "Pt", "Pt", "Pt", "Pt", "Pt", "Pt", "Pt", "Pt", "Pt", "Pt", "Pt", "Pt", "Pt", "Pt", "Pt", "Pt", "Pt", "Pt", "Pt", "Pt", "Pt", "Pt", "Pt", "Pt", "Pt", "Pt", "Pt", "Pt", "Pt", "Pt", "Pt", "Pt", "Pt", "Pt", "Pt", "Pt"], "cell": [[7.8796, 0.0, 0.0], [0.0, 8.809661, 0.0], [1.9699, 1.321449, 20.163874]], "positions": [[4.420425, 8.940608, 15.567156], [6.389138, 1.971275, 16.802819], [4.419363, 3.713237, 17.410833], [4.419332, 9.838997, 18.395701], [6.389177, 2.865525, 19.31274], [0.479443, 7.724606, 0.01131], [2.449308, 0.690646, 0.873755], [4.419154, 2.526835, 1.790793], [4.419123, 8.652595, 2.775661], [2.449347, 1.584896, 3.383676], [2.44816, 7.830054, 4.619339], [2.450258, 1.742711, 14.331318], [4.420389, 3.486267, 13.748027], [2.449947, 5.22453, 12.743186], [2.449637, 2.652631, 11.829232], [4.419395, 4.417099, 10.988842], [8.359043, 1.778086, 10.093247], [2.449191, 3.543902, 9.197652], [4.418948, 5.308371, 8.357262], [4.418639, 2.736472, 7.443308], [2.448196, 4.474734, 6.438467], [2.448428, 1.81346, 5.855177], [6.390325, 4.535777, 15.567156], [8.359038, 6.376106, 16.802819], [6.389263, 8.118067, 17.410833], [6.389232, 5.434167, 18.395701], [8.359077, 7.270356, 19.31274], [2.449343, 3.319776, 0.01131], [4.419208, 5.095476, 0.873755], [6.389054, 6.931665, 1.790793], [6.389023, 4.247765, 2.775661], [4.419247, 5.989726, 3.383676], [4.41806, 3.425224, 4.619339], [4.420158, 6.147541, 14.331318], [6.390289, 7.891098, 13.748027], [4.419847, 9.62936, 12.743186], [4.419537, 7.057461, 11.829232], [6.389295, 8.82193, 10.988842], [2.449343, 6.182916, 10.093247], [4.419091, 7.948732, 9.197652], [6.388848, 0.90354, 8.357262], [6.388539, 7.141302, 7.443308], [4.418096, 8.879565, 6.438467], [4.418328, 6.21829, 5.855177], [8.360225, 8.940608, 15.567156], [2.449338, 1.971275, 16.802819], [8.359163, 3.713237, 17.410833], [8.359132, 9.838997, 18.395701], [2.449377, 2.865525, 19.31274], [4.419243, 7.724606, 0.01131], [6.389108, 0.690646, 0.873755], [0.479354, 2.526835, 1.790793], [0.479323, 8.652595, 2.775661], [6.389147, 1.584896, 3.383676], [6.38796, 7.830054, 4.619339], [6.390058, 1.742711, 14.331318], [8.360189, 3.486267, 13.748027], [6.389747, 5.22453, 12.743186], [6.389437, 2.652631, 11.829232], [8.359195, 4.417099, 10.988842], [4.419243, 1.778086, 10.093247], [6.388991, 3.543902, 9.197652], [8.358748, 5.308371, 8.357262], [8.358439, 2.736472, 7.443308], [6.387996, 4.474734, 6.438467], [6.388228, 1.81346, 5.855177], [2.450525, 4.535777, 15.567156], [4.419238, 6.376106, 16.802819], [2.449463, 8.118067, 17.410833], [2.449432, 5.434167, 18.395701], [4.419277, 7.270356, 19.31274], [6.389143, 3.319776, 0.01131], [0.479408, 5.095476, 0.873755], [2.449254, 6.931665, 1.790793], [2.449223, 4.247765, 2.775661], [0.479447, 5.989726, 3.383676], [0.47826, 3.425224, 4.619339], [8.359958, 6.147541, 14.331318], [2.450489, 7.891098, 13.748027], [8.359647, 9.62936, 12.743186], [8.359337, 7.057461, 11.829232], [2.449495, 8.82193, 10.988842], [6.389143, 6.182916, 10.093247], [8.358891, 7.948732, 9.197652], [2.449048, 0.90354, 8.357262], [2.448739, 7.141302, 7.443308], [8.357896, 8.879565, 6.438467], [8.358128, 6.21829, 5.855177]]}, "relaxed_by_dft_angstrom": {"symbols": ["Pt", "Pt", "Pt", "Pt", "Pt", "Pt", "Pt", "Pt", "Pt", "Pt", "Pt", "Pt", "Pt", "Pt", "Pt", "Pt", "Pt", "Pt", "Pt", "Pt", "Pt", "Pt", "Pt", "Pt", "Pt", "Pt", "Pt", "Pt", "Pt", "Pt", "Pt", "Pt", "Pt", "Pt", "Pt", "Pt", "Pt", "Pt", "Pt", "Pt", "Pt", "Pt", "Pt", "Pt", "Pt", "Pt", "Pt", "Pt", "Pt", "Pt", "Pt", "Pt", "Pt", "Pt", "Pt", "Pt", "Pt", "Pt", "Pt", "Pt", "Pt", "Pt", "Pt", "Pt", "Pt", "Pt", "Pt", "Pt", "Pt", "Pt", "Pt", "Pt", "Pt", "Pt", "Pt", "Pt", "Pt", "Pt", "Pt", "Pt", "Pt", "Pt", "Pt", "Pt", "Pt", "Pt", "Pt", "Pt"], "cell": [[7.8796, 0.0, 0.0], [0.0, 8.809661, 0.0], [1.9699, 1.321449, 20.163874]], "positions": [[4.418885, 8.900562, 15.565268], [6.38922, 1.964491, 16.80086], [4.419169, 3.714616, 17.413106], [4.419176, 9.846449, 18.402788], [6.389084, 2.867283, 19.309547], [0.479443, 7.724607, 0.01131], [2.449401, 0.688888, 0.876948], [4.41931, 2.519383, 1.783707], [4.419316, 8.651215, 2.773388], [2.449265, 1.59168, 3.385634], [2.449701, 7.8701, 4.621226], [2.449333, 1.714236, 14.336395], [4.419274, 3.464528, 13.737968], [2.449259, 5.21137, 12.732208], [2.449268, 2.638514, 11.83629], [4.41917, 4.408812, 10.97956], [8.359043, 1.778085, 10.093247], [2.449416, 3.552189, 9.206934], [4.419317, 5.322488, 8.350204], [4.419327, 2.749631, 7.454286], [2.449311, 4.496473, 6.448527], [2.449353, 1.841935, 5.8501], [6.388785, 4.495732, 15.565268], [8.35912, 6.369321, 16.80086], [6.389069, 8.119447, 17.413106], [6.389076, 5.441619, 18.402788], [8.358984, 7.272113, 19.309547], [2.449343, 3.319776, 0.01131], [4.419301, 5.093718, 0.876948], [6.38921, 6.924213, 1.783707], [6.389216, 4.246385, 2.773388], [4.419165, 5.99651, 3.385634], [4.419601, 3.465269, 4.621226], [4.419233, 6.119067, 14.336395], [6.389174, 7.869359, 13.737968], [4.419159, 9.616201, 12.732208], [4.419168, 7.043344, 11.83629], [6.38907, 8.813643, 10.97956], [2.449343, 6.182916, 10.093247], [4.419316, 7.95702, 9.206934], [6.389217, 0.917657, 8.350204], [6.389227, 7.154462, 7.454286], [4.419211, 8.901304, 6.448527], [4.419253, 6.246765, 5.8501], [8.358685, 8.900562, 15.565268], [2.44942, 1.964491, 16.80086], [8.358969, 3.714616, 17.413106], [8.358976, 9.846449, 18.402788], [2.449284, 2.867283, 19.309547], [4.419243, 7.724607, 0.01131], [6.389201, 0.688888, 0.876948], [0.47951, 2.519383, 1.783707], [0.479516, 8.651215, 2.773388], [6.389065, 1.59168, 3.385634], [6.389501, 7.8701, 4.621226], [6.389133, 1.714236, 14.336395], [8.359074, 3.464528, 13.737968], [6.389059, 5.21137, 12.732208], [6.389068, 2.638514, 11.83629], [8.35897, 4.408812, 10.97956], [4.419243, 1.778085, 10.093247], [6.389216, 3.552189, 9.206934], [8.359117, 5.322488, 8.350204], [8.359127, 2.749631, 7.454286], [6.389111, 4.496473, 6.448527], [6.389153, 1.841935, 5.8501], [2.448985, 4.495732, 15.565268], [4.41932, 6.369321, 16.80086], [2.449269, 8.119447, 17.413106], [2.449276, 5.441619, 18.402788], [4.419184, 7.272113, 19.309547], [6.389143, 3.319776, 0.01131], [0.479501, 5.093718, 0.876948], [2.44941, 6.924213, 1.783707], [2.449416, 4.246385, 2.773388], [0.479365, 5.99651, 3.385634], [0.479801, 3.465269, 4.621226], [8.359033, 6.119067, 14.336395], [2.449374, 7.869359, 13.737968], [8.358959, 9.616201, 12.732208], [8.358968, 7.043344, 11.83629], [2.44927, 8.813643, 10.97956], [6.389143, 6.182916, 10.093247], [8.359116, 7.95702, 9.206934], [2.449417, 0.917657, 8.350204], [2.449427, 7.154462, 7.454286], [8.359011, 8.901304, 6.448527], [8.359053, 6.246765, 5.8501]]}}, {"cell": "Σ5(210) tilt boundary with one W", "site": "in place of one Pt, 0.0 Å from site 1, 10 neighbours at 2.41–3.06 Å and the next at 3.75", "energy_from_the_grain_eV": -0.18, "k_mesh": [4, 4, 2], "energy_eV": -1101091.3536943668, "stress_GPa": [[5.1372, 0.0015, -0.0068], [0.0015, 3.8165, -0.0011], [-0.0068, -0.0011, -1.5845]], "total_site_moment_bohr_magnetons": 0.0, "start_made_by": "relaxation in the learned potential PET-OMat", "start_angstrom": {"symbols": ["Pt", "Pt", "Pt", "Pt", "Pt", "Pt", "Pt", "Pt", "Pt", "Pt", "Pt", "Pt", "Pt", "Pt", "Pt", "Pt", "Pt", "Pt", "Pt", "Pt", "Pt", "W", "Pt", "Pt", "Pt", "Pt", "Pt", "Pt", "Pt", "Pt", "Pt", "Pt", "Pt", "Pt", "Pt", "Pt", "Pt", "Pt", "Pt", "Pt", "Pt", "Pt", "Pt", "Pt", "Pt", "Pt", "Pt", "Pt", "Pt", "Pt", "Pt", "Pt", "Pt", "Pt", "Pt", "Pt", "Pt", "Pt", "Pt", "Pt", "Pt", "Pt", "Pt", "Pt", "Pt", "Pt", "Pt", "Pt", "Pt", "Pt", "Pt", "Pt", "Pt", "Pt", "Pt", "Pt", "Pt", "Pt", "Pt", "Pt", "Pt", "Pt", "Pt", "Pt", "Pt", "Pt", "Pt", "Pt"], "cell": [[7.8796, 0.0, 0.0], [0.0, 8.809661, 0.0], [1.9699, 1.321449, 20.163874]], "positions": [[4.42088, 8.907644, 15.573892], [6.403265, 1.987219, 16.801608], [4.421689, 3.730103, 17.413722], [4.422118, 9.865961, 18.390854], [6.383579, 2.888601, 19.315046], [0.487464, 7.754428, 0.024477], [2.451327, 0.710451, 0.891123], [4.40457, 2.548082, 1.781604], [4.423687, 8.700396, 2.783081], [2.451198, 1.621064, 3.471015], [2.448062, 7.899581, 4.647113], [2.449564, 1.702826, 14.347358], [4.418456, 3.453792, 13.756063], [2.44692, 5.204003, 12.750612], [2.447334, 2.618301, 11.850709], [4.404288, 4.399518, 11.011911], [8.360627, 1.76843, 10.085901], [2.447946, 3.540211, 9.232141], [4.410926, 5.268093, 8.364452], [4.379951, 2.695918, 7.41556], [2.448036, 4.416685, 6.397809], [2.448266, 1.873371, 5.879421], [6.387905, 4.505158, 15.571623], [8.360766, 6.397299, 16.806429], [6.3902, 8.142131, 17.422886], [6.388524, 5.463894, 18.40252], [8.361523, 7.298839, 19.319391], [2.451726, 3.343187, 0.009916], [4.404988, 5.122618, 0.875765], [6.391224, 6.954344, 1.791941], [6.390595, 4.298235, 2.726043], [4.435506, 6.030993, 3.391548], [4.38966, 3.421234, 4.649604], [4.416321, 6.113999, 14.341616], [6.388553, 7.861328, 13.738525], [4.416641, 9.606388, 12.731591], [4.417657, 7.039129, 11.841782], [6.387738, 8.803269, 10.967311], [2.447429, 6.173191, 10.107158], [4.417109, 7.93749, 9.200842], [6.387978, 0.897198, 8.335668], [6.387937, 7.106246, 7.476262], [4.339846, 8.913041, 6.426048], [4.425115, 6.225818, 5.864542], [8.354803, 8.913906, 15.576878], [2.440699, 1.986404, 16.808729], [8.3601, 3.740883, 17.424487], [8.360165, 9.869159, 18.417028], [2.459318, 2.889979, 19.317648], [4.415701, 7.75446, 0.025173], [6.391357, 0.717587, 0.878619], [0.496814, 2.54832, 1.782277], [0.477405, 8.700441, 2.783145], [6.390198, 1.672266, 3.360154], [6.388812, 7.908873, 4.66658], [6.384025, 1.699882, 14.336811], [8.355586, 3.451469, 13.755924], [6.387383, 5.204714, 12.738879], [6.387697, 2.630193, 11.837344], [8.370111, 4.399486, 11.011658], [4.414752, 1.768475, 10.086392], [6.387773, 3.531688, 9.229517], [8.364833, 5.2678, 8.364455], [8.396933, 2.695514, 7.415407], [6.389054, 4.445654, 6.486548], [6.387582, 1.774124, 5.824986], [2.447589, 4.502884, 15.576814], [4.422903, 6.388171, 16.804784], [2.451881, 8.141834, 17.421931], [2.45367, 5.464619, 18.402368], [4.421575, 7.302059, 19.311862], [6.39087, 3.351396, 0.001031], [0.498584, 5.122401, 0.876013], [2.450821, 6.955892, 1.805999], [2.451024, 4.288741, 2.778797], [0.466861, 6.030188, 3.3923], [0.509894, 3.418714, 4.649114], [8.357072, 6.110888, 14.343459], [2.445847, 7.862279, 13.763341], [8.357659, 9.608142, 12.733124], [8.357231, 7.040001, 11.842909], [2.447177, 8.801668, 10.985097], [6.387987, 6.157065, 10.09933], [8.358361, 7.937372, 9.200612], [2.44823, 0.901355, 8.314256], [2.448481, 7.094284, 7.478937], [8.435638, 8.912391, 6.42716], [8.351132, 6.226163, 5.864883]]}, "relaxed_by_dft_angstrom": {"symbols": ["Pt", "Pt", "Pt", "Pt", "Pt", "Pt", "Pt", "Pt", "Pt", "Pt", "Pt", "Pt", "Pt", "Pt", "Pt", "Pt", "Pt", "Pt", "Pt", "Pt", "Pt", "W", "Pt", "Pt", "Pt", "Pt", "Pt", "Pt", "Pt", "Pt", "Pt", "Pt", "Pt", "Pt", "Pt", "Pt", "Pt", "Pt", "Pt", "Pt", "Pt", "Pt", "Pt", "Pt", "Pt", "Pt", "Pt", "Pt", "Pt", "Pt", "Pt", "Pt", "Pt", "Pt", "Pt", "Pt", "Pt", "Pt", "Pt", "Pt", "Pt", "Pt", "Pt", "Pt", "Pt", "Pt", "Pt", "Pt", "Pt", "Pt", "Pt", "Pt", "Pt", "Pt", "Pt", "Pt", "Pt", "Pt", "Pt", "Pt", "Pt", "Pt", "Pt", "Pt", "Pt", "Pt", "Pt", "Pt"], "cell": [[7.8796, 0.0, 0.0], [0.0, 8.809661, 0.0], [1.9699, 1.321449, 20.163874]], "positions": [[4.421559, 8.890727, 15.565872], [6.398176, 1.982412, 16.804662], [4.421962, 3.726829, 17.416917], [4.421582, 9.861752, 18.38662], [6.380812, 2.888439, 19.315725], [0.486164, 7.755797, 0.016057], [2.450896, 0.712506, 0.890683], [4.405571, 2.553543, 1.78582], [4.421251, 8.703813, 2.774322], [2.450495, 1.627509, 3.479509], [2.449264, 7.896063, 4.640726], [2.450405, 1.693846, 14.349387], [4.416566, 3.448064, 13.76275], [2.44784, 5.200291, 12.75803], [2.447408, 2.619481, 11.853873], [4.405867, 4.400697, 11.020289], [8.367294, 1.772487, 10.080004], [2.448053, 3.54583, 9.23479], [4.411276, 5.265207, 8.372088], [4.37513, 2.697074, 7.403267], [2.449044, 4.42207, 6.384041], [2.448636, 1.882853, 5.874845], [6.390656, 4.494466, 15.568815], [8.361315, 6.387161, 16.808553], [6.389769, 8.136225, 17.416269], [6.38633, 5.462121, 18.405553], [8.360362, 7.298923, 19.314045], [2.451042, 3.345177, 0.017542], [4.407629, 5.130566, 0.877706], [6.390319, 6.962482, 1.781221], [6.390686, 4.299941, 2.72163], [4.441564, 6.034303, 3.398098], [4.410578, 3.433929, 4.655578], [4.416373, 6.110439, 14.342735], [6.389809, 7.858141, 13.73702], [4.41737, 9.606958, 12.729392], [4.41783, 7.040036, 11.843038], [6.387987, 8.808226, 10.967783], [2.447339, 6.172035, 10.111436], [4.416729, 7.939814, 9.199687], [6.388083, 0.897711, 8.338963], [6.388133, 7.107282, 7.481358], [4.34264, 8.905483, 6.410959], [4.425397, 6.227133, 5.873989], [8.35571, 8.896694, 15.569612], [2.444156, 1.984398, 16.810542], [8.358491, 3.734858, 17.430262], [8.359949, 9.867133, 18.411161], [2.460517, 2.889689, 19.3183], [4.415554, 7.755834, 0.01613], [6.390516, 0.727745, 0.87845], [0.495936, 2.553917, 1.787116], [0.479295, 8.704194, 2.774279], [6.389763, 1.673412, 3.372143], [6.389355, 7.915186, 4.650193], [6.384603, 1.694478, 14.338785], [8.358839, 3.445088, 13.763054], [6.387458, 5.198413, 12.744849], [6.387909, 2.624673, 11.837358], [8.369262, 4.400793, 11.020544], [4.408275, 1.772275, 10.080819], [6.387674, 3.531469, 9.235802], [8.364612, 5.265296, 8.371909], [8.401423, 2.697407, 7.403093], [6.388058, 4.44866, 6.490394], [6.388593, 1.775725, 5.841358], [2.446586, 4.504243, 15.583754], [4.42113, 6.379213, 16.807377], [2.451093, 8.138917, 17.416826], [2.455593, 5.463222, 18.406796], [4.421078, 7.302695, 19.312621], [6.39051, 3.353362, -0.000762], [0.49405, 5.130572, 0.87771], [2.450835, 6.957892, 1.808441], [2.450492, 4.294746, 2.778315], [0.459727, 6.03504, 3.398155], [0.489066, 3.433896, 4.656087], [8.358488, 6.105811, 14.344054], [2.445835, 7.858103, 13.755881], [8.357761, 9.60889, 12.730921], [8.357292, 7.041034, 11.844692], [2.447506, 8.803218, 10.978023], [6.38825, 6.162737, 10.107133], [8.359324, 7.939754, 9.19942], [2.448479, 0.901236, 8.296238], [2.448662, 7.089533, 7.482367], [8.434599, 8.905562, 6.41112], [8.351187, 6.226637, 5.87427]]}}, {"cell": "Σ5(210) tilt boundary with one W", "site": "in place of one Pt, 0.1 Å from site 2, 10 neighbours at 2.41–2.88 Å and the next at 3.78", "energy_from_the_grain_eV": -0.152, "k_mesh": [4, 4, 2], "energy_eV": -1101091.3250121898, "stress_GPa": [[5.0214, 0.0048, 0.004], [0.0048, 3.9047, 0.0136], [0.004, 0.0136, -1.5957]], "total_site_moment_bohr_magnetons": 0.0, "start_made_by": "relaxation in the learned potential PET-OMat", "start_angstrom": {"symbols": ["Pt", "Pt", "Pt", "Pt", "Pt", "Pt", "Pt", "Pt", "Pt", "Pt", "Pt", "Pt", "Pt", "Pt", "Pt", "Pt", "Pt", "Pt", "Pt", "Pt", "Pt", "Pt", "Pt", "Pt", "Pt", "Pt", "Pt", "Pt", "Pt", "Pt", "Pt", "Pt", "Pt", "Pt", "Pt", "Pt", "Pt", "Pt", "Pt", "Pt", "Pt", "Pt", "Pt", "Pt", "Pt", "Pt", "Pt", "Pt", "Pt", "Pt", "Pt", "Pt", "Pt", "Pt", "Pt", "Pt", "Pt", "Pt", "Pt", "Pt", "Pt", "Pt", "Pt", "Pt", "Pt", "Pt", "Pt", "W", "Pt", "Pt", "Pt", "Pt", "Pt", "Pt", "Pt", "Pt", "Pt", "Pt", "Pt", "Pt", "Pt", "Pt", "Pt", "Pt", "Pt", "Pt", "Pt", "Pt"], "cell": [[7.8796, 0.0, 0.0], [0.0, 8.809661, 0.0], [1.9699, 1.321449, 20.163874]], "positions": [[4.417253, 8.826295, 15.573252], [6.403557, 1.943488, 16.819509], [4.420176, 3.741372, 17.374702], [4.421953, 9.868838, 18.417727], [6.379836, 2.898555, 19.326504], [0.483424, 7.719126, -0.000604], [2.452086, 0.671204, 0.887914], [4.406522, 2.507934, 1.819849], [4.422131, 8.63509, 2.775971], [2.451322, 1.570068, 3.400704], [2.449406, 7.869806, 4.636213], [2.440634, 1.734528, 14.347545], [4.416533, 3.490943, 13.77102], [2.46286, 5.221565, 12.739452], [2.465916, 2.648544, 11.84044], [4.416832, 4.42186, 10.986756], [8.356036, 1.784169, 10.101954], [2.451023, 3.558689, 9.210016], [4.418642, 5.330063, 8.352725], [4.419245, 2.754539, 7.461119], [2.446447, 4.500676, 6.457514], [2.448606, 1.8486, 5.859786], [6.35999, 4.577818, 15.614087], [8.362387, 6.37403, 16.769525], [6.327373, 8.060236, 17.38231], [6.341454, 5.467606, 18.365745], [8.361151, 7.263801, 19.285011], [2.452056, 3.311724, 0.045219], [4.424019, 5.078046, 0.870932], [6.392152, 6.913453, 1.761525], [6.39158, 4.228867, 2.768093], [4.434408, 5.990223, 3.385673], [4.422955, 3.473782, 4.63507], [4.417447, 6.176268, 14.403809], [6.410849, 7.879876, 13.731578], [4.416156, 9.62881, 12.756528], [4.416258, 7.062752, 11.84434], [6.38129, 8.822257, 10.988578], [2.452371, 6.191727, 10.100732], [4.41754, 7.966158, 9.195676], [6.387096, 0.921556, 8.355778], [6.389316, 7.158565, 7.456575], [4.419925, 8.904508, 6.446353], [4.415605, 6.247842, 5.851545], [8.358251, 8.925019, 15.607763], [2.441263, 1.941545, 16.818772], [8.362172, 3.720393, 17.462448], [8.361411, 9.861443, 18.428483], [2.463908, 2.898771, 19.326041], [4.420612, 7.719278, -0.000567], [6.392026, 0.691291, 0.877466], [0.496823, 2.507602, 1.818876], [0.481199, 8.634173, 2.775563], [6.392334, 1.573526, 3.390685], [6.389494, 7.858808, 4.620866], [6.390905, 1.732809, 14.348237], [8.355584, 3.462764, 13.701892], [6.370113, 5.222108, 12.739594], [6.367397, 2.6482, 11.841475], [8.356362, 4.40871, 10.972563], [4.417618, 1.782055, 10.098305], [6.383559, 3.558397, 9.210897], [8.356489, 5.329059, 8.358084], [8.356344, 2.752178, 7.463857], [6.389711, 4.502799, 6.456031], [6.387149, 1.848503, 5.854457], [2.477708, 4.581839, 15.615351], [4.422136, 6.313247, 16.827805], [2.515471, 8.060508, 17.384245], [2.502101, 5.468921, 18.367145], [4.422016, 7.268325, 19.283538], [6.391688, 3.313998, 0.032459], [0.480178, 5.077856, 0.871632], [2.451678, 6.90903, 1.790603], [2.451337, 4.247901, 2.797206], [0.469994, 5.988944, 3.387623], [0.475648, 3.470159, 4.635389], [8.356034, 6.085498, 14.312769], [2.422991, 7.879493, 13.731614], [8.356577, 9.640301, 12.737646], [8.356979, 7.050465, 11.83465], [2.451773, 8.822515, 10.98797], [6.381809, 6.192327, 10.101418], [8.356455, 7.964019, 9.214685], [2.447426, 0.922659, 8.358186], [2.44646, 7.159132, 7.459742], [8.355752, 8.905898, 6.45482], [8.359926, 6.251171, 5.854192]]}, "relaxed_by_dft_angstrom": {"symbols": ["Pt", "Pt", "Pt", "Pt", "Pt", "Pt", "Pt", "Pt", "Pt", "Pt", "Pt", "Pt", "Pt", "Pt", "Pt", "Pt", "Pt", "Pt", "Pt", "Pt", "Pt", "Pt", "Pt", "Pt", "Pt", "Pt", "Pt", "Pt", "Pt", "Pt", "Pt", "Pt", "Pt", "Pt", "Pt", "Pt", "Pt", "Pt", "Pt", "Pt", "Pt", "Pt", "Pt", "Pt", "Pt", "Pt", "Pt", "Pt", "Pt", "Pt", "Pt", "Pt", "Pt", "Pt", "Pt", "Pt", "Pt", "Pt", "Pt", "Pt", "Pt", "Pt", "Pt", "Pt", "Pt", "Pt", "Pt", "W", "Pt", "Pt", "Pt", "Pt", "Pt", "Pt", "Pt", "Pt", "Pt", "Pt", "Pt", "Pt", "Pt", "Pt", "Pt", "Pt", "Pt", "Pt", "Pt", "Pt"], "cell": [[7.8796, 0.0, 0.0], [0.0, 8.809661, 0.0], [1.9699, 1.321449, 20.163874]], "positions": [[4.419538, 8.843848, 15.565618], [6.391186, 1.930908, 16.825259], [4.42054, 3.732878, 17.361965], [4.42047, 9.866858, 18.430631], [6.383065, 2.899868, 19.326353], [0.482255, 7.716425, 0.002689], [2.450912, 0.677344, 0.890378], [4.407743, 2.505007, 1.823616], [4.426235, 8.635658, 2.780928], [2.451428, 1.566999, 3.400667], [2.448851, 7.876948, 4.639727], [2.430881, 1.73697, 14.35011], [4.417671, 3.487546, 13.778134], [2.463323, 5.215467, 12.744565], [2.465664, 2.642234, 11.835562], [4.417453, 4.419133, 10.991075], [8.356622, 1.782193, 10.094961], [2.453581, 3.561553, 9.20679], [4.418957, 5.336315, 8.352459], [4.417131, 2.763739, 7.457368], [2.447027, 4.510786, 6.453055], [2.447794, 1.858463, 5.859376], [6.379286, 4.576286, 15.616685], [8.360384, 6.367965, 16.778592], [6.324747, 8.055529, 17.374397], [6.3381, 5.461349, 18.353175], [8.360874, 7.257379, 19.289856], [2.451156, 3.303325, 0.049935], [4.416263, 5.074999, 0.869381], [6.391308, 6.908771, 1.765169], [6.391736, 4.2352, 2.763618], [4.42749, 5.991692, 3.383719], [4.427638, 3.473229, 4.630357], [4.417693, 6.17364, 14.416035], [6.408158, 7.881436, 13.72693], [4.418615, 9.633719, 12.761393], [4.418154, 7.058889, 11.850043], [6.380745, 8.818995, 10.986293], [2.454928, 6.189925, 10.101033], [4.41856, 7.966301, 9.197933], [6.384257, 0.926196, 8.356071], [6.388137, 7.165016, 7.456852], [4.419731, 8.914167, 6.447383], [4.415583, 6.255316, 5.849312], [8.358862, 8.914575, 15.599523], [2.450297, 1.932276, 16.824592], [8.359072, 3.706168, 17.460803], [8.360995, 9.852542, 18.431855], [2.4585, 2.900101, 19.326072], [4.420058, 7.716424, 0.002672], [6.391348, 0.686918, 0.882041], [0.494765, 2.505668, 1.824766], [0.475655, 8.636524, 2.780823], [6.390735, 1.578614, 3.391857], [6.390054, 7.86436, 4.62409], [6.40611, 1.73929, 14.35085], [8.358681, 3.466523, 13.691299], [6.372496, 5.215378, 12.745712], [6.369916, 2.642525, 11.835822], [8.357461, 4.404811, 10.96909], [4.418368, 1.783354, 10.097261], [6.381661, 3.561336, 9.206631], [8.35571, 5.334761, 8.360969], [8.358038, 2.759972, 7.462215], [6.388304, 4.512058, 6.45375], [6.387174, 1.856991, 5.857218], [2.458918, 4.575674, 15.617401], [4.420404, 6.305183, 16.826916], [2.515503, 8.055873, 17.374513], [2.503081, 5.461345, 18.353588], [4.42068, 7.261665, 19.275291], [6.391108, 3.313044, 0.039401], [0.486642, 5.075566, 0.870352], [2.451088, 6.919864, 1.78945], [2.450431, 4.246516, 2.801545], [0.475524, 5.992417, 3.386526], [0.471872, 3.477181, 4.6366], [8.358371, 6.092514, 14.317996], [2.428388, 7.881234, 13.725178], [8.357444, 9.633403, 12.730169], [8.357254, 7.042676, 11.832242], [2.454546, 8.81881, 10.985989], [6.380223, 6.18947, 10.102425], [8.356537, 7.965992, 9.214194], [2.450937, 0.925826, 8.359039], [2.447074, 7.164233, 7.460051], [8.35548, 8.9142, 6.458101], [8.359042, 6.259173, 5.854902]]}}, {"cell": "Σ5(210) tilt boundary with one W", "site": "in place of one Pt, 0.1 Å from site 6, 12 neighbours at 2.65–2.80 Å and the next at 3.89", "energy_from_the_grain_eV": -0.027, "k_mesh": [4, 4, 2], "energy_eV": -1101091.2000887298, "stress_GPa": [[5.0201, 0.003, -0.004], [0.003, 3.5579, -0.1324], [-0.004, -0.1324, -1.395]], "total_site_moment_bohr_magnetons": 0.0, "start_made_by": "relaxation in the learned potential PET-OMat", "start_angstrom": {"symbols": ["Pt", "Pt", "Pt", "Pt", "Pt", "Pt", "Pt", "Pt", "Pt", "Pt", "Pt", "Pt", "Pt", "Pt", "Pt", "Pt", "Pt", "Pt", "Pt", "W", "Pt", "Pt", "Pt", "Pt", "Pt", "Pt", "Pt", "Pt", "Pt", "Pt", "Pt", "Pt", "Pt", "Pt", "Pt", "Pt", "Pt", "Pt", "Pt", "Pt", "Pt", "Pt", "Pt", "Pt", "Pt", "Pt", "Pt", "Pt", "Pt", "Pt", "Pt", "Pt", "Pt", "Pt", "Pt", "Pt", "Pt", "Pt", "Pt", "Pt", "Pt", "Pt", "Pt", "Pt", "Pt", "Pt", "Pt", "Pt", "Pt", "Pt", "Pt", "Pt", "Pt", "Pt", "Pt", "Pt", "Pt", "Pt", "Pt", "Pt", "Pt", "Pt", "Pt", "Pt", "Pt", "Pt", "Pt", "Pt"], "cell": [[7.8796, 0.0, 0.0], [0.0, 8.809661, 0.0], [1.9699, 1.321449, 20.163874]], "positions": [[4.418726, 8.911951, 15.582119], [6.391268, 1.979187, 16.794659], [4.421893, 3.733723, 17.418658], [4.420718, 9.860853, 18.404258], [6.392661, 2.879902, 19.303177], [0.481613, 7.738397, 0.021906], [2.453612, 0.699159, 0.87052], [4.421248, 2.539581, 1.775267], [4.421119, 8.658601, 2.774087], [2.457564, 1.616365, 3.362965], [2.461879, 7.941323, 4.66182], [2.443519, 1.708333, 14.332483], [4.416275, 3.457087, 13.754483], [2.454512, 5.209585, 12.755406], [2.448748, 2.637848, 11.82449], [4.416696, 4.398506, 11.003532], [8.357514, 1.772701, 10.064139], [2.470986, 3.525078, 9.169264], [4.416921, 5.237496, 8.336573], [4.416891, 2.679317, 7.419016], [2.524194, 4.446778, 6.484312], [2.439956, 1.824333, 5.83954], [6.390279, 4.506743, 15.575814], [8.36381, 6.383482, 16.804684], [6.395669, 8.136301, 17.419859], [6.391955, 5.459242, 18.411035], [8.364115, 7.287382, 19.315703], [2.449586, 3.336529, 0.020765], [4.423319, 5.109138, 0.885125], [6.387831, 6.937974, 1.797843], [6.38938, 4.260353, 2.799769], [4.421546, 5.995241, 3.389772], [4.419048, 3.39449, 4.679125], [4.416939, 6.12226, 14.350878], [6.383186, 7.875335, 13.730404], [4.416422, 9.622374, 12.719596], [4.416987, 7.041966, 11.850628], [6.378943, 8.808441, 10.959959], [2.463059, 6.140657, 10.107888], [4.417365, 7.927888, 9.232452], [6.34391, 0.922481, 8.336185], [6.374284, 7.115762, 7.485778], [4.417417, 8.916463, 6.502229], [4.416869, 6.254294, 5.839872], [8.356807, 8.900488, 15.555714], [2.454098, 1.983464, 16.797314], [8.361133, 3.72893, 17.419338], [8.362794, 9.860948, 18.400607], [2.451834, 2.881134, 19.310922], [4.422914, 7.735257, 0.014555], [6.390948, 0.69955, 0.871595], [0.481742, 2.543333, 1.796135], [0.481009, 8.67296, 2.782021], [6.385064, 1.616393, 3.364035], [6.375439, 7.94122, 4.66203], [6.389245, 1.708586, 14.330068], [8.357087, 3.465843, 13.739089], [6.379053, 5.209024, 12.754867], [6.38537, 2.637772, 11.82331], [8.356706, 4.40128, 10.999791], [4.417275, 1.810922, 10.039807], [6.363955, 3.524996, 9.168686], [8.357374, 5.290127, 8.360341], [8.357898, 2.723971, 7.445587], [6.311362, 4.447359, 6.484341], [6.394988, 1.824706, 5.840611], [2.445628, 4.509838, 15.577681], [4.42123, 6.39135, 16.81178], [2.447414, 8.138924, 17.418541], [2.451514, 5.459696, 18.415207], [4.420124, 7.288265, 19.320141], [6.394421, 3.336031, 0.021012], [0.481353, 5.112764, 0.894267], [2.45518, 6.938069, 1.79864], [2.452424, 4.260813, 2.798949], [0.481575, 6.043912, 3.396548], [0.47923, 3.604524, 4.697424], [8.355689, 6.127104, 14.337863], [2.450699, 7.875108, 13.731446], [8.357225, 9.61973, 12.705033], [8.357049, 7.034249, 11.83159], [2.455162, 8.808654, 10.959684], [6.371346, 6.140573, 10.107431], [8.356832, 7.930795, 9.221936], [2.491601, 0.922035, 8.336276], [2.46065, 7.11586, 7.486847], [8.357488, 8.865619, 6.523632], [8.358342, 6.256417, 5.86649]]}, "relaxed_by_dft_angstrom": {"symbols": ["Pt", "Pt", "Pt", "Pt", "Pt", "Pt", "Pt", "Pt", "Pt", "Pt", "Pt", "Pt", "Pt", "Pt", "Pt", "Pt", "Pt", "Pt", "Pt", "W", "Pt", "Pt", "Pt", "Pt", "Pt", "Pt", "Pt", "Pt", "Pt", "Pt", "Pt", "Pt", "Pt", "Pt", "Pt", "Pt", "Pt", "Pt", "Pt", "Pt", "Pt", "Pt", "Pt", "Pt", "Pt", "Pt", "Pt", "Pt", "Pt", "Pt", "Pt", "Pt", "Pt", "Pt", "Pt", "Pt", "Pt", "Pt", "Pt", "Pt", "Pt", "Pt", "Pt", "Pt", "Pt", "Pt", "Pt", "Pt", "Pt", "Pt", "Pt", "Pt", "Pt", "Pt", "Pt", "Pt", "Pt", "Pt", "Pt", "Pt", "Pt", "Pt", "Pt", "Pt", "Pt", "Pt", "Pt", "Pt"], "cell": [[7.8796, 0.0, 0.0], [0.0, 8.809661, 0.0], [1.9699, 1.321449, 20.163874]], "positions": [[4.419099, 8.908226, 15.577883], [6.389592, 1.976051, 16.795845], [4.422409, 3.730851, 17.423716], [4.419864, 9.859338, 18.400191], [6.392544, 2.881729, 19.305158], [0.480817, 7.742025, 0.016971], [2.454851, 0.702393, 0.871183], [4.421022, 2.544333, 1.779211], [4.42114, 8.652794, 2.770209], [2.454218, 1.613803, 3.365631], [2.460093, 7.921386, 4.641413], [2.445894, 1.704581, 14.330137], [4.415481, 3.453973, 13.765958], [2.45357, 5.208155, 12.765896], [2.458971, 2.640948, 11.818489], [4.41744, 4.413269, 11.020042], [8.357592, 1.779461, 10.06333], [2.480819, 3.525218, 9.165476], [4.417761, 5.230683, 8.331364], [4.4177, 2.683495, 7.383304], [2.506986, 4.455271, 6.488952], [2.44513, 1.824159, 5.844075], [6.391009, 4.501175, 15.576315], [8.364073, 6.38034, 16.807413], [6.395806, 8.133969, 17.415786], [6.391879, 5.461335, 18.411345], [8.365705, 7.290187, 19.314623], [2.447629, 3.340806, 0.019895], [4.422501, 5.109633, 0.882494], [6.385951, 6.936364, 1.794183], [6.400569, 4.25679, 2.804312], [4.421166, 5.979325, 3.389195], [4.418503, 3.407887, 4.680515], [4.419275, 6.125197, 14.353143], [6.387774, 7.873909, 13.732981], [4.417588, 9.616114, 12.720365], [4.417546, 7.043103, 11.856685], [6.379252, 8.811512, 10.959664], [2.459808, 6.137489, 10.111034], [4.417513, 7.910441, 9.236589], [6.335085, 0.922629, 8.337487], [6.367849, 7.11976, 7.487771], [4.417344, 8.910835, 6.483421], [4.41733, 6.256011, 5.840915], [8.358584, 8.893083, 15.543421], [2.454153, 1.985, 16.795164], [8.359457, 3.725953, 17.422042], [8.362791, 9.859727, 18.395539], [2.450156, 2.879251, 19.310436], [4.422237, 7.736302, 0.008962], [6.387646, 0.70217, 0.872593], [0.481825, 2.543768, 1.793934], [0.480535, 8.676138, 2.775236], [6.388129, 1.614714, 3.366188], [6.377441, 7.920706, 4.641615], [6.388867, 1.707937, 14.329031], [8.359819, 3.458761, 13.737974], [6.381526, 5.207519, 12.764968], [6.375891, 2.640987, 11.817812], [8.357127, 4.402075, 11.004415], [4.417275, 1.810018, 10.039324], [6.354201, 3.525038, 9.165315], [8.357211, 5.285072, 8.361907], [8.357227, 2.719543, 7.446412], [6.328153, 4.454987, 6.488565], [6.389509, 1.823158, 5.844191], [2.447243, 4.513813, 15.58218], [4.419315, 6.386519, 16.814778], [2.445946, 8.138681, 17.412253], [2.451176, 5.459313, 18.417103], [4.416974, 7.291525, 19.319516], [6.395418, 3.340078, 0.019746], [0.480605, 5.118539, 0.89656], [2.456583, 6.936924, 1.795373], [2.441291, 4.256304, 2.804671], [0.481686, 6.052657, 3.402498], [0.478543, 3.619399, 4.713546], [8.355532, 6.119236, 14.340063], [2.447795, 7.871733, 13.732404], [8.357078, 9.628647, 12.702004], [8.357313, 7.038674, 11.839175], [2.455363, 8.811344, 10.95984], [6.375281, 6.137653, 10.11095], [8.357378, 7.92942, 9.225657], [2.499929, 0.922687, 8.33758], [2.467468, 7.119914, 7.487846], [8.357597, 8.876297, 6.530641], [8.357278, 6.281274, 5.877228]]}}, {"cell": "clean Σ9(221) tilt boundary", "k_mesh": [4, 4, 2], "energy_eV": -1203525.8249037806, "stress_GPa": [[3.3946, -0.0, -0.0], [-0.0, 2.3259, 0.1208], [-0.0, 0.1208, -1.2792]], "total_site_moment_bohr_magnetons": 0.0, "start_made_by": "relaxation in the learned potential PET-OMat", "start_angstrom": {"symbols": ["Pt", "Pt", "Pt", "Pt", "Pt", "Pt", "Pt", "Pt", "Pt", "Pt", "Pt", "Pt", "Pt", "Pt", "Pt", "Pt", "Pt", "Pt", "Pt", "Pt", "Pt", "Pt", "Pt", "Pt", "Pt", "Pt", "Pt", "Pt", "Pt", "Pt", "Pt", "Pt", "Pt", "Pt", "Pt", "Pt", "Pt", "Pt", "Pt", "Pt", "Pt", "Pt", "Pt", "Pt", "Pt", "Pt", "Pt", "Pt", "Pt", "Pt", "Pt", "Pt", "Pt", "Pt", "Pt", "Pt", "Pt", "Pt", "Pt", "Pt", "Pt", "Pt", "Pt", "Pt", "Pt", "Pt", "Pt", "Pt", "Pt", "Pt", "Pt", "Pt", "Pt", "Pt", "Pt", "Pt", "Pt", "Pt", "Pt", "Pt", "Pt", "Pt", "Pt", "Pt", "Pt", "Pt", "Pt", "Pt", "Pt", "Pt", "Pt", "Pt", "Pt", "Pt", "Pt", "Pt"], "cell": [[8.357578, -0.0, -0.0], [-0.0, 8.357578, -0.0], [0.0, -0.835758, 21.700238]], "positions": [[0.687233, 4.968288, 16.364785], [2.080163, 0.817056, 17.518938], [0.687233, 3.093377, 18.173391], [2.080163, 5.440417, 18.677649], [0.687233, -0.65236, 19.332204], [2.080163, 1.646918, 20.132494], [0.687233, 4.044079, 20.742742], [2.080163, 6.387118, 21.317211], [0.687233, 1.113119, 0.409642], [2.080163, 3.456158, 0.984111], [0.687233, 5.853319, 1.594359], [2.080163, 8.152597, 2.394649], [0.687233, 2.059821, 3.049204], [2.080163, 4.40686, 3.553462], [0.687233, 6.683182, 4.207915], [2.080163, 2.531949, 5.362068], [2.080163, 7.262632, 15.732146], [0.687233, 1.244306, 15.19602], [2.080163, 3.504013, 14.542173], [0.687233, 5.818249, 13.769785], [2.080163, -0.184557, 13.14174], [0.687233, 2.145994, 12.554243], [2.080163, 4.441418, 11.825982], [0.687233, 6.758152, 11.163267], [2.080163, 0.742085, 10.563586], [0.687233, 3.058819, 9.900871], [2.080163, 5.354244, 9.17261], [0.687233, 7.684794, 8.585113], [2.080163, 1.681988, 7.957068], [0.687233, 3.996224, 7.18468], [2.080163, 6.255931, 6.530833], [0.687233, 0.237605, 5.994707], [3.473093, 4.968288, 16.364785], [4.866022, 0.817056, 17.518938], [3.473093, 3.093377, 18.173391], [4.866022, 5.440417, 18.677649], [3.473093, -0.65236, 19.332204], [4.866022, 1.646918, 20.132494], [3.473093, 4.044079, 20.742742], [4.866022, 6.387118, 21.317211], [3.473093, 1.113119, 0.409642], [4.866022, 3.456158, 0.984111], [3.473093, 5.853319, 1.594359], [4.866022, 8.152597, 2.394649], [3.473093, 2.059821, 3.049204], [4.866022, 4.40686, 3.553462], [3.473093, 6.683182, 4.207915], [4.866022, 2.531949, 5.362068], [4.866022, 7.262632, 15.732146], [3.473093, 1.244306, 15.19602], [4.866022, 3.504013, 14.542173], [3.473093, 5.818249, 13.769785], [4.866022, -0.184557, 13.14174], [3.473093, 2.145994, 12.554243], [4.866022, 4.441418, 11.825982], [3.473093, 6.758152, 11.163267], [4.866022, 0.742085, 10.563586], [3.473093, 3.058819, 9.900871], [4.866022, 5.354244, 9.17261], [3.473093, 7.684794, 8.585113], [4.866022, 1.681988, 7.957068], [3.473093, 3.996224, 7.18468], [4.866022, 6.255931, 6.530833], [3.473093, 0.237605, 5.994707], [6.258952, 4.968288, 16.364785], [7.651882, 0.817056, 17.518938], [6.258952, 3.093377, 18.173391], [7.651882, 5.440417, 18.677649], [6.258952, -0.65236, 19.332204], [7.651882, 1.646918, 20.132494], [6.258952, 4.044079, 20.742742], [7.651882, 6.387118, 21.317211], [6.258952, 1.113119, 0.409642], [7.651882, 3.456158, 0.984111], [6.258952, 5.853319, 1.594359], [7.651882, 8.152597, 2.394649], [6.258952, 2.059821, 3.049204], [7.651882, 4.40686, 3.553462], [6.258952, 6.683182, 4.207915], [7.651882, 2.531949, 5.362068], [7.651882, 7.262632, 15.732146], [6.258952, 1.244306, 15.19602], [7.651882, 3.504013, 14.542173], [6.258952, 5.818249, 13.769785], [7.651882, -0.184557, 13.14174], [6.258952, 2.145994, 12.554243], [7.651882, 4.441418, 11.825982], [6.258952, 6.758152, 11.163267], [7.651882, 0.742085, 10.563586], [6.258952, 3.058819, 9.900871], [7.651882, 5.354244, 9.17261], [6.258952, 7.684794, 8.585113], [7.651882, 1.681988, 7.957068], [6.258952, 3.996224, 7.18468], [7.651882, 6.255931, 6.530833], [6.258952, 0.237605, 5.994707]]}, "relaxed_by_dft_angstrom": {"symbols": ["Pt", "Pt", "Pt", "Pt", "Pt", "Pt", "Pt", "Pt", "Pt", "Pt", "Pt", "Pt", "Pt", "Pt", "Pt", "Pt", "Pt", "Pt", "Pt", "Pt", "Pt", "Pt", "Pt", "Pt", "Pt", "Pt", "Pt", "Pt", "Pt", "Pt", "Pt", "Pt", "Pt", "Pt", "Pt", "Pt", "Pt", "Pt", "Pt", "Pt", "Pt", "Pt", "Pt", "Pt", "Pt", "Pt", "Pt", "Pt", "Pt", "Pt", "Pt", "Pt", "Pt", "Pt", "Pt", "Pt", "Pt", "Pt", "Pt", "Pt", "Pt", "Pt", "Pt", "Pt", "Pt", "Pt", "Pt", "Pt", "Pt", "Pt", "Pt", "Pt", "Pt", "Pt", "Pt", "Pt", "Pt", "Pt", "Pt", "Pt", "Pt", "Pt", "Pt", "Pt", "Pt", "Pt", "Pt", "Pt", "Pt", "Pt", "Pt", "Pt", "Pt", "Pt", "Pt", "Pt"], "cell": [[8.357578, 0.0, 0.0], [0.0, 8.357578, 0.0], [0.0, -0.835758, 21.700238]], "positions": [[0.687233, 4.967512, 16.358728], [2.080163, 0.787674, 17.532526], [0.687233, 3.085748, 18.166855], [2.080163, 5.41784, 18.670108], [0.687233, -0.672473, 19.336219], [2.080163, 1.645806, 20.129926], [0.687233, 4.046754, 20.746951], [2.080163, 6.384783, 21.322869], [0.687233, 1.115454, 0.403984], [2.080163, 3.453483, 0.979902], [0.687233, 5.854431, 1.596927], [2.080163, 8.172711, 2.390634], [0.687233, 2.082397, 3.056745], [2.080163, 4.414489, 3.559998], [0.687233, 6.712563, 4.194327], [2.080163, 2.532725, 5.368125], [2.080163, 7.266, 15.711458], [0.687233, 1.245569, 15.215263], [2.080163, 3.506523, 14.548405], [0.687233, 5.819234, 13.757438], [2.080163, -0.182701, 13.127717], [0.687233, 2.153963, 12.572871], [2.080163, 4.440197, 11.824924], [0.687233, 6.74884, 11.146258], [2.080163, 0.751398, 10.580595], [0.687233, 3.06004, 9.901929], [2.080163, 5.346274, 9.153982], [0.687233, 7.682938, 8.599136], [2.080163, 1.681003, 7.969415], [0.687233, 3.993714, 7.178448], [2.080163, 6.254669, 6.51159], [0.687233, 0.234237, 6.015395], [3.473093, 4.967512, 16.358728], [4.866022, 0.787674, 17.532526], [3.473093, 3.085748, 18.166855], [4.866022, 5.41784, 18.670108], [3.473093, -0.672473, 19.336219], [4.866022, 1.645806, 20.129926], [3.473093, 4.046754, 20.746951], [4.866022, 6.384783, 21.322869], [3.473093, 1.115454, 0.403984], [4.866022, 3.453483, 0.979902], [3.473093, 5.854431, 1.596927], [4.866022, 8.172711, 2.390634], [3.473093, 2.082397, 3.056745], [4.866022, 4.414489, 3.559998], [3.473093, 6.712563, 4.194327], [4.866022, 2.532725, 5.368125], [4.866022, 7.266, 15.711458], [3.473093, 1.245569, 15.215263], [4.866022, 3.506523, 14.548405], [3.473093, 5.819234, 13.757438], [4.866022, -0.182701, 13.127717], [3.473093, 2.153963, 12.572871], [4.866022, 4.440197, 11.824924], [3.473093, 6.74884, 11.146258], [4.866022, 0.751398, 10.580595], [3.473093, 3.06004, 9.901929], [4.866022, 5.346274, 9.153982], [3.473093, 7.682938, 8.599136], [4.866022, 1.681003, 7.969415], [3.473093, 3.993714, 7.178448], [4.866022, 6.254669, 6.51159], [3.473093, 0.234237, 6.015395], [6.258952, 4.967512, 16.358728], [7.651882, 0.787674, 17.532526], [6.258952, 3.085748, 18.166855], [7.651882, 5.41784, 18.670108], [6.258952, -0.672473, 19.336219], [7.651882, 1.645806, 20.129926], [6.258952, 4.046754, 20.746951], [7.651882, 6.384783, 21.322869], [6.258952, 1.115454, 0.403984], [7.651882, 3.453483, 0.979902], [6.258952, 5.854431, 1.596927], [7.651882, 8.172711, 2.390634], [6.258952, 2.082397, 3.056745], [7.651882, 4.414489, 3.559998], [6.258952, 6.712563, 4.194327], [7.651882, 2.532725, 5.368125], [7.651882, 7.266, 15.711458], [6.258952, 1.245569, 15.215263], [7.651882, 3.506523, 14.548405], [6.258952, 5.819234, 13.757438], [7.651882, -0.182701, 13.127717], [6.258952, 2.153963, 12.572871], [7.651882, 4.440197, 11.824924], [6.258952, 6.74884, 11.146258], [7.651882, 0.751398, 10.580595], [6.258952, 3.06004, 9.901929], [7.651882, 5.346274, 9.153982], [6.258952, 7.682938, 8.599136], [7.651882, 1.681003, 7.969415], [6.258952, 3.993714, 7.178448], [7.651882, 6.254669, 6.51159], [6.258952, 0.234237, 6.015395]]}}, {"cell": "Σ9(221) tilt boundary with one W", "site": "in place of one Pt, 0.0 Å from site 8, with like sites only 2.78 Å apart, 12 neighbours at 2.68–2.81 Å and the next at 3.93", "energy_from_the_grain_eV": -0.014, "k_mesh": [4, 4, 2], "energy_eV": -1201388.1787762654, "stress_GPa": [[3.4862, -0.0, -0.0], [-0.0, 2.1862, 0.0776], [-0.0, 0.0776, -1.2475]], "total_site_moment_bohr_magnetons": 0.0, "start_made_by": "relaxation in the learned potential PET-OMat", "start_angstrom": {"symbols": ["Pt", "Pt", "Pt", "Pt", "Pt", "Pt", "Pt", "Pt", "Pt", "Pt", "Pt", "Pt", "Pt", "Pt", "Pt", "Pt", "Pt", "Pt", "Pt", "Pt", "Pt", "Pt", "Pt", "Pt", "Pt", "Pt", "Pt", "Pt", "Pt", "Pt", "Pt", "Pt", "Pt", "Pt", "Pt", "Pt", "Pt", "Pt", "Pt", "Pt", "Pt", "Pt", "Pt", "Pt", "Pt", "Pt", "Pt", "Pt", "Pt", "Pt", "Pt", "Pt", "Pt", "Pt", "Pt", "Pt", "Pt", "Pt", "Pt", "Pt", "Pt", "Pt", "Pt", "Pt", "Pt", "Pt", "Pt", "Pt", "Pt", "Pt", "W", "Pt", "Pt", "Pt", "Pt", "Pt", "Pt", "Pt", "Pt", "Pt", "Pt", "Pt", "Pt", "Pt", "Pt", "Pt", "Pt", "Pt", "Pt", "Pt", "Pt", "Pt", "Pt", "Pt", "Pt", "Pt"], "cell": [[8.357578, 0.0, 0.0], [0.0, 8.357578, 0.0], [0.0, -0.835758, 21.700238]], "positions": [[0.687851, 4.983937, 16.358356], [2.081107, 0.762619, 17.546628], [0.690422, 3.077282, 18.135644], [2.081107, 5.380505, 18.68478], [0.697382, -0.671641, 19.38041], [2.081107, 1.674772, 20.13092], [0.628704, 4.050057, 20.723654], [2.081107, 6.371047, 21.338893], [0.688933, 1.149087, 0.407824], [2.081107, 3.509641, 0.975297], [0.694308, 5.859448, 1.609719], [2.081107, 8.172007, 2.387872], [0.688553, 2.065257, 3.047506], [2.081107, 4.415465, 3.568295], [0.684553, 6.718655, 4.206849], [2.081107, 2.545131, 5.369536], [2.081107, 7.266216, 15.712155], [0.686104, 1.247754, 15.229857], [2.081107, 3.498992, 14.545243], [0.688153, 5.819113, 13.759751], [2.081107, -0.179334, 13.133736], [0.686529, 2.152215, 12.57832], [2.081107, 4.437514, 11.827709], [0.688068, 6.74946, 11.153469], [2.081107, 0.753524, 10.584939], [0.68798, 3.06152, 9.904788], [2.081107, 5.348626, 9.159614], [0.688334, 7.687988, 8.607732], [2.081107, 1.686798, 7.970847], [0.686197, 3.99805, 7.180364], [2.081107, 6.260722, 6.519415], [0.689509, 0.243266, 6.020736], [3.474363, 4.983937, 16.358356], [4.858592, 0.775679, 17.552719], [3.471793, 3.077282, 18.135644], [4.886733, 5.43199, 18.706297], [3.464833, -0.671641, 19.38041], [4.887211, 1.69918, 20.138077], [3.53351, 4.050057, 20.723654], [4.894275, 6.335893, 21.320799], [3.473281, 1.149087, 0.407824], [4.891421, 3.50957, 0.947347], [3.467906, 5.859448, 1.609719], [4.869994, 8.154129, 2.381438], [3.473661, 2.065257, 3.047506], [4.864206, 4.416714, 3.555288], [3.477661, 6.718655, 4.206849], [4.868598, 2.534012, 5.359003], [4.867397, 7.270522, 15.721227], [3.476111, 1.247754, 15.229857], [4.867431, 3.506247, 14.557796], [3.474061, 5.819113, 13.759751], [4.867261, -0.181077, 13.136449], [3.475686, 2.152215, 12.57832], [4.867092, 4.438398, 11.831306], [3.474146, 6.74946, 11.153469], [4.86666, 0.755235, 10.589381], [3.474234, 3.06152, 9.904788], [4.867489, 5.347105, 9.160927], [3.47388, 7.687988, 8.607732], [4.866337, 1.688391, 7.972159], [3.476017, 3.99805, 7.180364], [4.865798, 6.265776, 6.530283], [3.472705, 0.243266, 6.020736], [6.259896, 4.979363, 16.357716], [7.6612, 0.775679, 17.552719], [6.259896, 3.113038, 18.205354], [7.633059, 5.43199, 18.706297], [6.259896, -0.637061, 19.36854], [7.632581, 1.69918, 20.138077], [6.259896, 4.033669, 20.743757], [7.625517, 6.335893, 21.320799], [6.259896, 1.115432, 0.404933], [7.628371, 3.50957, 0.947347], [6.259896, 5.843168, 1.576294], [7.649798, 8.154129, 2.381438], [6.259896, 2.079196, 3.031029], [7.655587, 4.416714, 3.555288], [6.259896, 6.708454, 4.229311], [7.651194, 2.534012, 5.359003], [7.652396, 7.270522, 15.721227], [6.259896, 1.245438, 15.232776], [7.652362, 3.506247, 14.557796], [6.259896, 5.821343, 13.761121], [7.652531, -0.181077, 13.136449], [6.259896, 2.154293, 12.583665], [7.6527, 4.438398, 11.831306], [6.259896, 6.749875, 11.153733], [7.653133, 0.755235, 10.589381], [6.259896, 3.061441, 9.906675], [7.652303, 5.347105, 9.160927], [6.259896, 7.690704, 8.612599], [7.653455, 1.688391, 7.972159], [6.259896, 3.996633, 7.176045], [7.653994, 6.265776, 6.530283], [6.259896, 0.247788, 6.027345]]}, "relaxed_by_dft_angstrom": {"symbols": ["Pt", "Pt", "Pt", "Pt", "Pt", "Pt", "Pt", "Pt", "Pt", "Pt", "Pt", "Pt", "Pt", "Pt", "Pt", "Pt", "Pt", "Pt", "Pt", "Pt", "Pt", "Pt", "Pt", "Pt", "Pt", "Pt", "Pt", "Pt", "Pt", "Pt", "Pt", "Pt", "Pt", "Pt", "Pt", "Pt", "Pt", "Pt", "Pt", "Pt", "Pt", "Pt", "Pt", "Pt", "Pt", "Pt", "Pt", "Pt", "Pt", "Pt", "Pt", "Pt", "Pt", "Pt", "Pt", "Pt", "Pt", "Pt", "Pt", "Pt", "Pt", "Pt", "Pt", "Pt", "Pt", "Pt", "Pt", "Pt", "Pt", "Pt", "W", "Pt", "Pt", "Pt", "Pt", "Pt", "Pt", "Pt", "Pt", "Pt", "Pt", "Pt", "Pt", "Pt", "Pt", "Pt", "Pt", "Pt", "Pt", "Pt", "Pt", "Pt", "Pt", "Pt", "Pt", "Pt"], "cell": [[8.357578, 0.0, 0.0], [0.0, 8.357578, 0.0], [0.0, -0.835758, 21.700238]], "positions": [[0.6818, 4.975573, 16.36273], [2.081107, 0.768442, 17.536903], [0.703502, 3.074732, 18.137679], [2.081107, 5.387838, 18.69114], [0.692555, -0.667007, 19.369202], [2.081107, 1.660374, 20.13402], [0.636621, 4.045746, 20.730105], [2.081107, 6.379743, 21.335875], [0.687483, 1.147095, 0.414052], [2.081107, 3.510129, 0.977597], [0.700767, 5.871995, 1.616598], [2.081107, 8.167953, 2.395537], [0.686448, 2.053403, 3.048643], [2.081107, 4.410189, 3.5635], [0.68359, 6.712371, 4.216372], [2.081107, 2.546443, 5.368426], [2.081107, 7.256672, 15.717189], [0.688342, 1.242266, 15.220254], [2.081107, 3.499403, 14.550091], [0.687482, 5.816775, 13.763301], [2.081107, -0.180616, 13.135514], [0.686731, 2.152795, 12.574903], [2.081107, 4.438613, 11.829588], [0.687963, 6.752033, 11.156759], [2.081107, 0.753151, 10.582009], [0.687763, 3.062529, 9.90371], [2.081107, 5.350002, 9.16464], [0.688505, 7.689918, 8.606251], [2.081107, 1.690133, 7.969275], [0.686837, 4.001872, 7.179455], [2.081107, 6.265914, 6.526389], [0.688139, 0.249003, 6.018086], [3.480414, 4.975573, 16.36273], [4.857964, 0.796482, 17.539791], [3.458712, 3.074732, 18.137679], [4.878595, 5.429227, 18.718145], [3.469659, -0.667007, 19.369202], [4.888191, 1.69172, 20.14005], [3.525593, 4.045746, 20.730105], [4.893467, 6.332045, 21.314116], [3.474731, 1.147095, 0.414052], [4.891013, 3.514609, 0.947303], [3.461447, 5.871995, 1.616598], [4.870014, 8.146537, 2.380283], [3.475766, 2.053403, 3.048643], [4.860214, 4.413503, 3.544304], [3.478625, 6.712371, 4.216372], [4.868564, 2.541771, 5.357809], [4.864809, 7.269679, 15.72392], [3.473872, 1.242266, 15.220254], [4.869997, 3.504932, 14.560886], [3.474732, 5.816775, 13.763301], [4.867361, -0.181298, 13.137419], [3.475484, 2.152795, 12.574903], [4.867003, 4.439363, 11.832044], [3.474251, 6.752033, 11.156759], [4.867613, 0.755052, 10.584779], [3.474451, 3.062529, 9.90371], [4.867215, 5.350391, 9.163446], [3.47371, 7.689918, 8.606251], [4.867188, 1.69203, 7.968278], [3.475377, 4.001872, 7.179455], [4.864232, 6.269813, 6.534787], [3.474076, 0.249003, 6.018086], [6.259896, 4.990673, 16.373563], [7.661829, 0.796482, 17.539791], [6.259896, 3.110456, 18.210468], [7.641197, 5.429227, 18.718145], [6.259896, -0.631211, 19.351673], [7.631601, 1.69172, 20.14005], [6.259896, 4.021668, 20.726099], [7.626325, 6.332045, 21.314116], [6.259896, 1.101721, 0.410217], [7.628779, 3.514609, 0.947303], [6.259896, 5.843953, 1.571806], [7.649778, 8.146537, 2.380283], [6.259896, 2.070672, 3.031959], [7.659579, 4.413503, 3.544304], [6.259896, 6.697709, 4.232773], [7.651229, 2.541771, 5.357809], [7.654983, 7.269679, 15.72392], [6.259896, 1.243924, 15.22702], [7.649795, 3.504932, 14.560886], [6.259896, 5.818908, 13.767082], [7.652431, -0.181298, 13.137419], [6.259896, 2.154697, 12.581019], [7.652789, 4.439363, 11.832044], [6.259896, 6.752032, 11.157024], [7.652179, 0.755052, 10.584779], [6.259896, 3.063978, 9.905195], [7.652577, 5.350391, 9.163446], [6.259896, 7.693072, 8.608315], [7.652604, 1.69203, 7.968278], [6.259896, 4.003326, 7.175467], [7.65556, 6.269813, 6.534787], [6.259896, 0.251571, 6.019435]]}}, {"cell": "Σ9(221) tilt boundary with one W", "site": "in place of one Pt, 0.0 Å from site 5, with like sites only 2.76 Å apart, 12 neighbours at 2.72–2.85 Å and the next at 3.85", "energy_from_the_grain_eV": 0.001, "k_mesh": [4, 4, 2], "energy_eV": -1201388.1627866977, "stress_GPa": [[3.3543, -0.0, -0.0], [-0.0, 2.0621, 0.1642], [-0.0, 0.1642, -1.0563]], "total_site_moment_bohr_magnetons": 0.0, "start_made_by": "relaxation in the learned potential PET-OMat", "start_angstrom": {"symbols": ["Pt", "Pt", "Pt", "Pt", "Pt", "Pt", "Pt", "Pt", "Pt", "Pt", "Pt", "Pt", "Pt", "Pt", "Pt", "Pt", "Pt", "Pt", "Pt", "Pt", "Pt", "Pt", "Pt", "Pt", "Pt", "Pt", "Pt", "Pt", "Pt", "Pt", "Pt", "Pt", "Pt", "Pt", "Pt", "Pt", "Pt", "Pt", "Pt", "Pt", "W", "Pt", "Pt", "Pt", "Pt", "Pt", "Pt", "Pt", "Pt", "Pt", "Pt", "Pt", "Pt", "Pt", "Pt", "Pt", "Pt", "Pt", "Pt", "Pt", "Pt", "Pt", "Pt", "Pt", "Pt", "Pt", "Pt", "Pt", "Pt", "Pt", "Pt", "Pt", "Pt", "Pt", "Pt", "Pt", "Pt", "Pt", "Pt", "Pt", "Pt", "Pt", "Pt", "Pt", "Pt", "Pt", "Pt", "Pt", "Pt", "Pt", "Pt", "Pt", "Pt", "Pt", "Pt", "Pt"], "cell": [[8.357578, 0.0, 0.0], [0.0, 8.357578, 0.0], [0.0, -0.835758, 21.700238]], "positions": [[0.695776, 4.990426, 16.37087], [2.084164, 0.798506, 17.545245], [0.667648, 3.07691, 18.158719], [2.07653, 5.401909, 18.701856], [0.685059, -0.691001, 19.334986], [2.1027, 1.63299, 20.148934], [0.686691, 4.019552, 20.760099], [2.099962, 6.419296, 21.359943], [0.734425, 1.116654, 0.398752], [2.101594, 3.412412, 0.972448], [0.685932, 5.861962, 1.600057], [2.101047, 8.193143, 2.347083], [0.683769, 2.082007, 3.069418], [2.078731, 4.412281, 3.561131], [0.680956, 6.673493, 4.207933], [2.083052, 2.523286, 5.368051], [2.082614, 7.280418, 15.720838], [0.68784, 1.257269, 15.221285], [2.082529, 3.516979, 14.558016], [0.68974, 5.827466, 13.762897], [2.081124, -0.173532, 13.133488], [0.688686, 2.163811, 12.580142], [2.081745, 4.447617, 11.829903], [0.689217, 6.758327, 11.154822], [2.081411, 0.761774, 10.583834], [0.68906, 3.068563, 9.90652], [2.082397, 5.355828, 9.158187], [0.691952, 7.699761, 8.606235], [2.081297, 1.690786, 7.968307], [0.688039, 4.011704, 7.1874], [2.083678, 6.266994, 6.514913], [0.688167, 0.239536, 6.000927], [3.474037, 4.990498, 16.372189], [4.863909, 0.798506, 17.545245], [3.474037, 3.09185, 18.172526], [4.871544, 5.401909, 18.701856], [3.474037, -0.657556, 19.395205], [4.845374, 1.63299, 20.148934], [3.474037, 4.062998, 20.753532], [4.848112, 6.419296, 21.359943], [3.474037, 1.130644, 0.383846], [4.84648, 3.412412, 0.972448], [3.474037, 5.826852, 1.605157], [4.847027, 8.193143, 2.347083], [3.474037, 2.107806, 2.990081], [4.869343, 4.412281, 3.561131], [3.474037, 6.726149, 4.181527], [4.865022, 2.523286, 5.368051], [4.865459, 7.280418, 15.720838], [3.474037, 1.25494, 15.22231], [4.865545, 3.516979, 14.558016], [3.474037, 5.827855, 13.763555], [4.86695, -0.173532, 13.133488], [3.474037, 2.162838, 12.577712], [4.866329, 4.447617, 11.829903], [3.474037, 6.758075, 11.151613], [4.866662, 0.761774, 10.583834], [3.474037, 3.069694, 9.902743], [4.865677, 5.355828, 9.158187], [3.474037, 7.691822, 8.602358], [4.866777, 1.690786, 7.968307], [3.474037, 4.000762, 7.172289], [4.864396, 6.266994, 6.514913], [3.474037, 0.23958, 6.011537], [6.252298, 4.990426, 16.37087], [7.652826, 0.779537, 17.531747], [6.280426, 3.07691, 18.158719], [7.652826, 5.394712, 18.691855], [6.263015, -0.691001, 19.334986], [7.652826, 1.605009, 20.125629], [6.261383, 4.019552, 20.760099], [7.652826, 6.383222, 21.337686], [6.213648, 1.116654, 0.398752], [7.652826, 3.431716, 0.975533], [6.262141, 5.861962, 1.600057], [7.652826, 8.190129, 2.402508], [6.264305, 2.082007, 3.069418], [7.652826, 4.40823, 3.549885], [6.267118, 6.673493, 4.207933], [7.652826, 2.548413, 5.3838], [7.652826, 7.27122, 15.708596], [6.260234, 1.257269, 15.221285], [7.652826, 3.520858, 14.560939], [6.258334, 5.827466, 13.762897], [7.652826, -0.171999, 13.13155], [6.259387, 2.163811, 12.580142], [7.652826, 4.44732, 11.832301], [6.258857, 6.758327, 11.154822], [7.652826, 0.762763, 10.586799], [6.259014, 3.068563, 9.90652], [7.652826, 5.35864, 9.17179], [6.256122, 7.699761, 8.606235], [7.652826, 1.691145, 7.971374], [6.260035, 4.011704, 7.1874], [7.652826, 6.285446, 6.55107], [6.259907, 0.239536, 6.000927]]}, "relaxed_by_dft_angstrom": {"symbols": ["Pt", "Pt", "Pt", "Pt", "Pt", "Pt", "Pt", "Pt", "Pt", "Pt", "Pt", "Pt", "Pt", "Pt", "Pt", "Pt", "Pt", "Pt", "Pt", "Pt", "Pt", "Pt", "Pt", "Pt", "Pt", "Pt", "Pt", "Pt", "Pt", "Pt", "Pt", "Pt", "Pt", "Pt", "Pt", "Pt", "Pt", "Pt", "Pt", "Pt", "W", "Pt", "Pt", "Pt", "Pt", "Pt", "Pt", "Pt", "Pt", "Pt", "Pt", "Pt", "Pt", "Pt", "Pt", "Pt", "Pt", "Pt", "Pt", "Pt", "Pt", "Pt", "Pt", "Pt", "Pt", "Pt", "Pt", "Pt", "Pt", "Pt", "Pt", "Pt", "Pt", "Pt", "Pt", "Pt", "Pt", "Pt", "Pt", "Pt", "Pt", "Pt", "Pt", "Pt", "Pt", "Pt", "Pt", "Pt", "Pt", "Pt", "Pt", "Pt", "Pt", "Pt", "Pt", "Pt"], "cell": [[8.357578, 0.0, 0.0], [0.0, 8.357578, 0.0], [0.0, -0.835758, 21.700238]], "positions": [[0.695219, 4.988243, 16.371711], [2.083134, 0.804268, 17.542709], [0.671916, 3.085244, 18.166129], [2.076332, 5.417744, 18.70411], [0.677657, -0.686603, 19.324583], [2.10325, 1.629595, 20.15056], [0.690562, 4.01377, 20.762002], [2.095468, 6.422757, 21.359907], [0.728963, 1.113996, 0.405212], [2.100062, 3.41094, 0.971784], [0.686333, 5.858198, 1.596591], [2.099516, 8.190462, 2.352945], [0.677183, 2.074522, 3.074447], [2.074694, 4.405003, 3.554577], [0.683883, 6.666401, 4.208548], [2.087861, 2.523368, 5.36621], [2.084294, 7.279978, 15.722544], [0.689348, 1.255715, 15.219197], [2.082022, 3.516605, 14.558127], [0.690056, 5.82769, 13.766515], [2.081439, -0.172627, 13.133736], [0.689403, 2.163275, 12.57581], [2.081265, 4.448618, 11.831371], [0.688566, 6.760756, 11.15831], [2.081924, 0.761555, 10.578479], [0.688832, 3.070468, 9.904409], [2.081114, 5.359118, 9.160455], [0.692053, 7.699568, 8.602489], [2.082286, 1.691941, 7.967256], [0.688914, 4.010384, 7.186223], [2.082396, 6.264969, 6.514164], [0.688112, 0.238612, 5.994811], [3.474037, 4.984724, 16.37579], [4.86494, 0.804268, 17.542709], [3.474037, 3.098153, 18.185994], [4.871742, 5.417744, 18.70411], [3.474037, -0.642731, 19.404267], [4.844824, 1.629595, 20.15056], [3.474037, 4.07655, 20.755043], [4.852606, 6.422757, 21.359907], [3.474037, 1.126086, 0.399337], [4.848012, 3.41094, 0.971784], [3.474037, 5.82542, 1.605562], [4.848558, 8.190462, 2.352945], [3.474037, 2.109191, 2.981547], [4.873379, 4.405003, 3.554577], [3.474037, 6.707524, 4.184488], [4.860213, 2.523368, 5.36621], [4.86378, 7.279978, 15.722544], [3.474037, 1.255901, 15.220289], [4.866052, 3.516605, 14.558127], [3.474037, 5.827994, 13.76671], [4.866635, -0.172627, 13.133736], [3.474037, 2.162184, 12.575515], [4.866809, 4.448618, 11.831371], [3.474037, 6.759826, 11.153016], [4.86615, 0.761555, 10.578479], [3.474037, 3.073087, 9.902931], [4.86696, 5.359118, 9.160455], [3.474037, 7.692187, 8.596496], [4.865788, 1.691941, 7.967256], [3.474037, 4.004125, 7.175843], [4.865678, 6.264969, 6.514164], [3.474037, 0.237587, 6.006509], [6.252855, 4.988243, 16.371711], [7.652826, 0.789608, 17.521807], [6.276158, 3.085244, 18.166129], [7.652826, 5.401037, 18.689722], [6.270417, -0.686603, 19.324583], [7.652826, 1.598829, 20.125832], [6.257511, 4.01377, 20.762002], [7.652826, 6.379382, 21.329351], [6.219111, 1.113996, 0.405212], [7.652826, 3.42948, 0.974347], [6.261741, 5.858198, 1.596591], [7.652826, 8.178493, 2.40933], [6.270891, 2.074522, 3.074447], [7.652826, 4.40495, 3.54546], [6.264191, 6.666401, 4.208548], [7.652826, 2.553504, 5.384294], [7.652826, 7.269496, 15.711123], [6.258726, 1.255715, 15.219197], [7.652826, 3.517201, 14.560367], [6.258018, 5.82769, 13.766515], [7.652826, -0.169887, 13.133358], [6.258671, 2.163275, 12.57581], [7.652826, 4.44733, 11.833498], [6.259508, 6.760756, 11.15831], [7.652826, 0.763269, 10.581955], [6.259242, 3.070468, 9.904409], [7.652826, 5.361315, 9.173668], [6.256021, 7.699568, 8.602489], [7.652826, 1.688802, 7.968082], [6.25916, 4.010384, 7.186223], [7.652826, 6.28574, 6.554345], [6.259962, 0.238612, 5.994811]]}}, {"cell": "Σ9(221) tilt boundary with one W", "site": "in place of one Pt, 0.0 Å from site 1, with like sites only 2.79 Å apart, 10 neighbours at 2.53–2.76 Å and the next at 3.84", "energy_from_the_grain_eV": 0.01, "k_mesh": [4, 4, 2], "energy_eV": -1201388.1525712232, "stress_GPa": [[3.4595, -0.0, -0.0], [-0.0, 2.3752, 0.1], [-0.0, 0.1, -0.9359]], "total_site_moment_bohr_magnetons": 0.0, "start_made_by": "relaxation in the learned potential PET-OMat", "start_angstrom": {"symbols": ["Pt", "Pt", "Pt", "Pt", "Pt", "Pt", "Pt", "Pt", "Pt", "Pt", "Pt", "Pt", "Pt", "Pt", "Pt", "Pt", "Pt", "Pt", "Pt", "Pt", "Pt", "Pt", "Pt", "Pt", "Pt", "Pt", "Pt", "Pt", "Pt", "Pt", "Pt", "Pt", "Pt", "Pt", "Pt", "Pt", "Pt", "Pt", "Pt", "Pt", "Pt", "Pt", "Pt", "Pt", "Pt", "Pt", "Pt", "W", "Pt", "Pt", "Pt", "Pt", "Pt", "Pt", "Pt", "Pt", "Pt", "Pt", "Pt", "Pt", "Pt", "Pt", "Pt", "Pt", "Pt", "Pt", "Pt", "Pt", "Pt", "Pt", "Pt", "Pt", "Pt", "Pt", "Pt", "Pt", "Pt", "Pt", "Pt", "Pt", "Pt", "Pt", "Pt", "Pt", "Pt", "Pt", "Pt", "Pt", "Pt", "Pt", "Pt", "Pt", "Pt", "Pt", "Pt", "Pt"], "cell": [[8.357578, 0.0, 0.0], [0.0, 8.357578, 0.0], [0.0, -0.835758, 21.700238]], "positions": [[0.688177, 4.958729, 16.359924], [2.081845, 0.799533, 17.538386], [0.688177, 3.093801, 18.182112], [2.082355, 5.433759, 18.668303], [0.688177, -0.655431, 19.341617], [2.081567, 1.657431, 20.146736], [0.688177, 4.065286, 20.747338], [2.081483, 6.403761, 21.322037], [0.688177, 1.131263, 0.418973], [2.082698, 3.458142, 1.004028], [0.688177, 5.855052, 1.595466], [2.080396, 8.173334, 2.389315], [0.688177, 2.085971, 3.088318], [2.081303, 4.426738, 3.567908], [0.688177, 6.72321, 4.202692], [2.120105, 2.562696, 5.38059], [2.081018, 7.264244, 15.727269], [0.688177, 1.24478, 15.221504], [2.0826, 3.502113, 14.544626], [0.688177, 5.817675, 13.769613], [2.085441, -0.179558, 13.142809], [0.688177, 2.15254, 12.572131], [2.081761, 4.44376, 11.821071], [0.688177, 6.765355, 11.180299], [2.086472, 0.746256, 10.584255], [0.688177, 3.052059, 9.909991], [2.078259, 5.348982, 9.163195], [0.688177, 7.670422, 8.608994], [2.080387, 1.666556, 7.974123], [0.688177, 3.950706, 7.206644], [2.073934, 6.242417, 6.523675], [0.688177, 0.243793, 6.020947], [3.475212, 4.959161, 16.358069], [4.866966, 0.802143, 17.536391], [3.473495, 3.096199, 18.184484], [4.866966, 5.429088, 18.674599], [3.476704, -0.657711, 19.340171], [4.866966, 1.656395, 20.147231], [3.473642, 4.053396, 20.761263], [4.866966, 6.397409, 21.32835], [3.477022, 1.135955, 0.424754], [4.866966, 3.466137, 1.024044], [3.477663, 5.845899, 1.599754], [4.866966, 8.149169, 2.379859], [3.48992, 2.05268, 3.128699], [4.866966, 4.38485, 3.681557], [3.464232, 6.710673, 4.197209], [4.866966, 2.48782, 5.38027], [4.866966, 7.263959, 15.727203], [3.473056, 1.242042, 15.217504], [4.866966, 3.500933, 14.542967], [3.47457, 5.815309, 13.759991], [4.866966, -0.190592, 13.14554], [3.477873, 2.152574, 12.564093], [4.866966, 4.440274, 11.80913], [3.476136, 6.752234, 11.147878], [4.866966, 0.746143, 10.576337], [3.475998, 3.060447, 9.880606], [4.866966, 5.355203, 9.137572], [3.473569, 7.695113, 8.576908], [4.866966, 1.706923, 7.917264], [3.508189, 3.997342, 7.119836], [4.866966, 6.304163, 6.508495], [3.506037, 0.303629, 5.947629], [6.258721, 4.959161, 16.358069], [7.652087, 0.799533, 17.538386], [6.260438, 3.096199, 18.184484], [7.651578, 5.433759, 18.668303], [6.257229, -0.657711, 19.340171], [7.652366, 1.657431, 20.146736], [6.260291, 4.053396, 20.761263], [7.65245, 6.403761, 21.322037], [6.25691, 1.135955, 0.424754], [7.651235, 3.458142, 1.004028], [6.25627, 5.845899, 1.599754], [7.653537, 8.173334, 2.389315], [6.244013, 2.05268, 3.128699], [7.65263, 4.426738, 3.567908], [6.269701, 6.710673, 4.197209], [7.613828, 2.562696, 5.38059], [7.652915, 7.264244, 15.727269], [6.260877, 1.242042, 15.217504], [7.651333, 3.502113, 14.544626], [6.259363, 5.815309, 13.759991], [7.648492, -0.179558, 13.142809], [6.25606, 2.152574, 12.564093], [7.652172, 4.44376, 11.821071], [6.257797, 6.752234, 11.147878], [7.647461, 0.746256, 10.584255], [6.257935, 3.060447, 9.880606], [7.655674, 5.348982, 9.163195], [6.260364, 7.695113, 8.576908], [7.653546, 1.666556, 7.974123], [6.225744, 3.997342, 7.119836], [7.659999, 6.242417, 6.523675], [6.227896, 0.303629, 5.947629]]}, "relaxed_by_dft_angstrom": {"symbols": ["Pt", "Pt", "Pt", "Pt", "Pt", "Pt", "Pt", "Pt", "Pt", "Pt", "Pt", "Pt", "Pt", "Pt", "Pt", "Pt", "Pt", "Pt", "Pt", "Pt", "Pt", "Pt", "Pt", "Pt", "Pt", "Pt", "Pt", "Pt", "Pt", "Pt", "Pt", "Pt", "Pt", "Pt", "Pt", "Pt", "Pt", "Pt", "Pt", "Pt", "Pt", "Pt", "Pt", "Pt", "Pt", "Pt", "Pt", "W", "Pt", "Pt", "Pt", "Pt", "Pt", "Pt", "Pt", "Pt", "Pt", "Pt", "Pt", "Pt", "Pt", "Pt", "Pt", "Pt", "Pt", "Pt", "Pt", "Pt", "Pt", "Pt", "Pt", "Pt", "Pt", "Pt", "Pt", "Pt", "Pt", "Pt", "Pt", "Pt", "Pt", "Pt", "Pt", "Pt", "Pt", "Pt", "Pt", "Pt", "Pt", "Pt", "Pt", "Pt", "Pt", "Pt", "Pt", "Pt"], "cell": [[8.357578, 0.0, 0.0], [0.0, 8.357578, 0.0], [0.0, -0.835758, 21.700238]], "positions": [[0.688177, 4.961865, 16.363222], [2.084281, 0.812823, 17.534205], [0.688177, 3.099667, 18.183968], [2.082738, 5.442088, 18.670348], [0.688177, -0.645787, 19.334124], [2.081533, 1.659069, 20.14631], [0.688177, 4.060255, 20.743809], [2.079114, 6.399876, 21.316369], [0.688177, 1.12568, 0.417652], [2.083649, 3.45355, 1.003745], [0.688177, 5.847688, 1.589999], [2.078278, 8.156226, 2.385338], [0.688177, 2.071056, 3.080728], [2.085771, 4.41817, 3.561707], [0.688177, 6.700369, 4.206786], [2.109956, 2.553271, 5.381581], [2.078649, 7.264389, 15.73495], [0.688177, 1.245826, 15.219036], [2.08293, 3.504357, 14.545677], [0.688177, 5.820598, 13.772034], [2.083649, -0.177439, 13.146514], [0.688177, 2.155183, 12.571676], [2.082158, 4.445666, 11.823225], [0.688177, 6.770719, 11.18314], [2.086055, 0.748135, 10.580772], [0.688177, 3.05712, 9.914725], [2.078175, 5.353469, 9.166352], [0.688177, 7.670582, 8.606378], [2.07533, 1.67099, 7.975947], [0.688177, 3.957522, 7.207689], [2.07788, 6.241459, 6.525668], [0.688177, 0.232419, 6.017822], [3.475319, 4.961521, 16.361009], [4.866966, 0.813956, 17.534752], [3.474886, 3.102419, 18.189831], [4.866966, 5.44058, 18.676158], [3.475491, -0.651724, 19.339303], [4.866966, 1.656549, 20.151001], [3.475413, 4.051698, 20.763094], [4.866966, 6.395853, 21.326057], [3.475724, 1.129193, 0.423233], [4.866966, 3.454567, 1.03479], [3.480266, 5.839749, 1.601167], [4.866966, 8.139979, 2.381502], [3.48328, 2.033322, 3.132039], [4.866966, 4.379539, 3.688918], [3.461686, 6.701274, 4.202368], [4.866966, 2.487018, 5.374909], [4.866966, 7.265646, 15.731463], [3.47272, 1.238897, 15.211803], [4.866966, 3.500523, 14.543801], [3.475028, 5.816942, 13.763721], [4.866966, -0.189382, 13.144522], [3.477252, 2.152298, 12.561409], [4.866966, 4.441198, 11.811328], [3.475252, 6.753494, 11.150872], [4.866966, 0.746767, 10.573405], [3.475727, 3.065871, 9.879637], [4.866966, 5.358389, 9.136067], [3.473783, 7.702495, 8.574994], [4.866966, 1.719451, 7.911914], [3.511929, 4.005472, 7.110016], [4.866966, 6.321587, 6.516242], [3.505953, 0.312208, 5.940847], [6.258614, 4.961521, 16.361009], [7.649652, 0.812823, 17.534205], [6.259046, 3.102419, 18.189831], [7.651195, 5.442088, 18.670348], [6.258442, -0.651724, 19.339303], [7.652399, 1.659069, 20.14631], [6.258519, 4.051698, 20.763094], [7.654819, 6.399876, 21.316369], [6.258209, 1.129193, 0.423233], [7.650284, 3.45355, 1.003745], [6.253667, 5.839749, 1.601167], [7.655655, 8.156226, 2.385338], [6.250653, 2.033322, 3.132039], [7.648161, 4.41817, 3.561707], [6.272247, 6.701274, 4.202368], [7.623976, 2.553271, 5.381581], [7.655284, 7.264389, 15.73495], [6.261213, 1.238897, 15.211803], [7.651003, 3.504357, 14.545677], [6.258905, 5.816942, 13.763721], [7.650284, -0.177439, 13.146514], [6.25668, 2.152298, 12.561409], [7.651775, 4.445666, 11.823225], [6.25868, 6.753494, 11.150872], [7.647877, 0.748135, 10.580772], [6.258206, 3.065871, 9.879637], [7.655758, 5.353469, 9.166352], [6.26015, 7.702495, 8.574994], [7.658603, 1.67099, 7.975947], [6.222004, 4.005472, 7.110016], [7.656052, 6.241459, 6.525668], [6.22798, 0.312208, 5.940847]]}}, {"cell": "clean Σ5(100) twist boundary", "k_mesh": [4, 4, 2], "energy_eV": -1253672.4821451278, "stress_GPa": [[2.4129, -0.0, 0.0], [-0.0, 2.4129, -0.0], [0.0, -0.0, -0.9947]], "total_site_moment_bohr_magnetons": 0.0, "start_made_by": "relaxation in the learned potential PET-OMat", "start_angstrom": {"symbols": ["Pt", "Pt", "Pt", "Pt", "Pt", "Pt", "Pt", "Pt", "Pt", "Pt", "Pt", "Pt", "Pt", "Pt", "Pt", "Pt", "Pt", "Pt", "Pt", "Pt", "Pt", "Pt", "Pt", "Pt", "Pt", "Pt", "Pt", "Pt", "Pt", "Pt", "Pt", "Pt", "Pt", "Pt", "Pt", "Pt", "Pt", "Pt", "Pt", "Pt", "Pt", "Pt", "Pt", "Pt", "Pt", "Pt", "Pt", "Pt", "Pt", "Pt", "Pt", "Pt", "Pt", "Pt", "Pt", "Pt", "Pt", "Pt", "Pt", "Pt", "Pt", "Pt", "Pt", "Pt", "Pt", "Pt", "Pt", "Pt", "Pt", "Pt", "Pt", "Pt", "Pt", "Pt", "Pt", "Pt", "Pt", "Pt", "Pt", "Pt", "Pt", "Pt", "Pt", "Pt", "Pt", "Pt", "Pt", "Pt", "Pt", "Pt", "Pt", "Pt", "Pt", "Pt", "Pt", "Pt", "Pt", "Pt", "Pt", "Pt"], "cell": [[8.357578, -2.785859, 0.0], [2.785859, 8.357578, 0.0], [0.0, 0.0, 20.254744]], "positions": [[8.416863, 2.806473, 16.38125], [2.733292, 2.79215, 16.38125], [2.79638, 5.529245, 16.38125], [5.575078, 2.799312, 16.063227], [8.353775, 0.069378, 16.38125], [9.761777, 4.234107, 18.28281], [4.224013, 4.184331, 18.28281], [6.926142, 1.414292, 18.28281], [1.388378, 1.364517, 18.28281], [1.396289, 4.192241, 18.35527], [8.360937, -2.772407, 0.010568], [8.36079, -0.001973, 0.010568], [8.345511, 2.799459, 0.010568], [2.804644, 2.799164, 0.010568], [2.789365, 5.600597, 0.010568], [1.388378, 1.364517, 1.993071], [9.753866, 1.406382, 1.92061], [9.761777, 4.234107, 1.993071], [4.224013, 4.184331, 1.993071], [6.926142, 1.414292, 1.993071], [2.733292, 2.79215, 3.894631], [2.79638, 5.529245, 3.894631], [8.360937, -2.772407, 4.212654], [8.353775, 0.069378, 3.894631], [8.416863, 2.806473, 3.894631], [3.107089, 6.461373, 14.022003], [8.043066, -0.862749, 14.022003], [7.484735, 3.117183, 14.022003], [9.753866, 1.406382, 14.340026], [3.66542, 2.481441, 14.022003], [7.842003, 1.109005, 12.120443], [1.693665, 2.280378, 12.120443], [9.45649, 3.318245, 12.120443], [3.308152, 4.489618, 12.120443], [8.360937, -2.772407, 12.047982], [9.753866, 1.406382, 10.13794], [3.612547, 2.529863, 10.13794], [3.058666, 6.4085, 10.13794], [8.091489, -0.809877, 10.13794], [7.537608, 3.06876, 10.13794], [3.308152, 4.489618, 8.155438], [5.575078, 2.799312, 8.227898], [7.842003, 1.109005, 8.155438], [1.693665, 2.280378, 8.155438], [9.45649, 3.318245, 8.155438], [8.043066, -0.862749, 6.253878], [7.484735, 3.117183, 6.253878], [9.753866, 1.406382, 5.935855], [3.66542, 2.481441, 6.253878], [3.107089, 6.461373, 6.253878], [2.845144, 0.020614, 16.38125], [8.305011, 5.578009, 16.38125], [5.582239, -0.042474, 16.38125], [8.360937, -2.772407, 16.063227], [5.567916, 5.641097, 16.38125], [4.190058, 1.448247, 18.28281], [7.009873, -1.387388, 18.28281], [4.140283, 6.986011, 18.28281], [6.960097, 4.150376, 18.28281], [4.182148, -1.379477, 18.35527], [5.575078, 2.799312, 0.010568], [5.57493, 5.569745, 0.010568], [2.773793, 0.0136, 0.010568], [8.376362, 5.585024, 0.010568], [5.575225, 0.028878, 0.010568], [6.960097, 4.150376, 1.993071], [4.182148, -1.379477, 1.92061], [4.190058, 1.448247, 1.993071], [7.009873, -1.387388, 1.993071], [4.140283, 6.986011, 1.993071], [8.305011, 5.578009, 3.894631], [5.582239, -0.042474, 3.894631], [5.575078, 2.799312, 4.212654], [5.567916, 5.641097, 3.894631], [2.845144, 0.020614, 3.894631], [5.892948, 0.889654, 14.022003], [5.257207, 4.708969, 14.022003], [1.913017, 0.331323, 14.022003], [4.182148, -1.379477, 14.340026], [9.237138, 5.2673, 14.022003], [5.056144, 6.680724, 12.120443], [7.265384, 5.066238, 12.120443], [3.884771, 0.532386, 12.120443], [6.094011, -1.0821, 12.120443], [5.575078, 2.799312, 12.047982], [4.182148, -1.379477, 10.13794], [9.184266, 5.315723, 10.13794], [5.844526, 0.836781, 10.13794], [5.305629, 4.761842, 10.13794], [1.965889, 0.282901, 10.13794], [6.094011, -1.0821, 8.155438], [8.360937, -2.772407, 8.227898], [5.056144, 6.680724, 8.155438], [7.265384, 5.066238, 8.155438], [3.884771, 0.532386, 8.155438], [5.257207, 4.708969, 6.253878], [1.913017, 0.331323, 6.253878], [4.182148, -1.379477, 5.935855], [9.237138, 5.2673, 6.253878], [5.892948, 0.889654, 6.253878]]}, "relaxed_by_dft_angstrom": {"symbols": ["Pt", "Pt", "Pt", "Pt", "Pt", "Pt", "Pt", "Pt", "Pt", "Pt", "Pt", "Pt", "Pt", "Pt", "Pt", "Pt", "Pt", "Pt", "Pt", "Pt", "Pt", "Pt", "Pt", "Pt", "Pt", "Pt", "Pt", "Pt", "Pt", "Pt", "Pt", "Pt", "Pt", "Pt", "Pt", "Pt", "Pt", "Pt", "Pt", "Pt", "Pt", "Pt", "Pt", "Pt", "Pt", "Pt", "Pt", "Pt", "Pt", "Pt", "Pt", "Pt", "Pt", "Pt", "Pt", "Pt", "Pt", "Pt", "Pt", "Pt", "Pt", "Pt", "Pt", "Pt", "Pt", "Pt", "Pt", "Pt", "Pt", "Pt", "Pt", "Pt", "Pt", "Pt", "Pt", "Pt", "Pt", "Pt", "Pt", "Pt", "Pt", "Pt", "Pt", "Pt", "Pt", "Pt", "Pt", "Pt", "Pt", "Pt", "Pt", "Pt", "Pt", "Pt", "Pt", "Pt", "Pt", "Pt", "Pt", "Pt"], "cell": [[8.357578, -2.785859, 0.0], [2.785859, 8.357578, 0.0], [0.0, 0.0, 20.254744]], "positions": [[8.420555, 2.809846, 16.383291], [2.7296, 2.788777, 16.383291], [2.799753, 5.525553, 16.383291], [5.575078, 2.799312, 16.02925], [8.350402, 0.07307, 16.383291], [9.752574, 4.247241, 18.284519], [4.237148, 4.193533, 18.284519], [6.913007, 1.40509, 18.284519], [1.397581, 1.351382, 18.284519], [1.396289, 4.192241, 18.360767], [8.360937, -2.772407, 0.010568], [8.372102, -0.00792, 0.010568], [8.339564, 2.788147, 0.010568], [2.810591, 2.810477, 0.010568], [2.778053, 5.606543, 0.010568], [1.397581, 1.351382, 1.991362], [9.753867, 1.406382, 1.915114], [9.752574, 4.247241, 1.991362], [4.237148, 4.193533, 1.991362], [6.913007, 1.40509, 1.991362], [2.7296, 2.788777, 3.892589], [2.799753, 5.525553, 3.892589], [8.360937, -2.772407, 4.246631], [8.350402, 0.07307, 3.892589], [8.420555, 2.809846, 3.892589], [3.112002, 6.462302, 14.019961], [8.038153, -0.863679, 14.019961], [7.483805, 3.122096, 14.019961], [9.753867, 1.406382, 14.374003], [3.66635, 2.476527, 14.019961], [7.84699, 1.093762, 12.118734], [1.708908, 2.285364, 12.118734], [9.441247, 3.313259, 12.118734], [3.303165, 4.504861, 12.118734], [8.360937, -2.772407, 12.042486], [9.753867, 1.406382, 10.13794], [3.614577, 2.542481, 10.13794], [3.046048, 6.41053, 10.13794], [8.104107, -0.811906, 10.13794], [7.535578, 3.056142, 10.13794], [3.303165, 4.504861, 8.157147], [5.575078, 2.799312, 8.233395], [7.84699, 1.093762, 8.157147], [1.708908, 2.285364, 8.157147], [9.441247, 3.313259, 8.157147], [8.038153, -0.863679, 6.255919], [7.483805, 3.122096, 6.255919], [9.753867, 1.406382, 5.901878], [3.66635, 2.476527, 6.255919], [3.112002, 6.462302, 6.255919], [2.848836, 0.023987, 16.383291], [8.301319, 5.574636, 16.383291], [5.585612, -0.046166, 16.383291], [8.360937, -2.772407, 16.02925], [5.564543, 5.644789, 16.383291], [4.180856, 1.461382, 18.284519], [7.023007, -1.378185, 18.284519], [4.127148, 6.976808, 18.284519], [6.969299, 4.137241, 18.284519], [4.182148, -1.379477, 18.360767], [5.575078, 2.799312, 0.010568], [5.586243, 5.563799, 0.010568], [2.767846, 0.002287, 0.010568], [8.382309, 5.596336, 0.010568], [5.563913, 0.034825, 0.010568], [6.969299, 4.137241, 1.991362], [4.182148, -1.379477, 1.915114], [4.180856, 1.461382, 1.991362], [7.023007, -1.378185, 1.991362], [4.127148, 6.976808, 1.991362], [8.301319, 5.574636, 3.892589], [5.585612, -0.046166, 3.892589], [5.575078, 2.799312, 4.246631], [5.564543, 5.644789, 3.892589], [2.848836, 0.023987, 3.892589], [5.897862, 0.890584, 14.019961], [5.252293, 4.70804, 14.019961], [1.912087, 0.336237, 14.019961], [4.182148, -1.379477, 14.374003], [9.238068, 5.262387, 14.019961], [5.06113, 6.665481, 12.118734], [7.280627, 5.071224, 12.118734], [3.869528, 0.5274, 12.118734], [6.089025, -1.066858, 12.118734], [5.575078, 2.799312, 12.042486], [4.182148, -1.379477, 10.13794], [9.186296, 5.328341, 10.13794], [5.831908, 0.838811, 10.13794], [5.318247, 4.759812, 10.13794], [1.963859, 0.270283, 10.13794], [6.089025, -1.066858, 8.157147], [8.360937, -2.772407, 8.233395], [5.06113, 6.665481, 8.157147], [7.280627, 5.071224, 8.157147], [3.869528, 0.5274, 8.157147], [5.252293, 4.70804, 6.255919], [1.912087, 0.336237, 6.255919], [4.182148, -1.379477, 5.901878], [9.238068, 5.262387, 6.255919], [5.897862, 0.890584, 6.255919]]}}, {"cell": "Σ5(100) twist boundary with one W", "site": "in place of one Pt, 0.0 Å from site 4, 12 neighbours at 2.71–2.73 Å and the next at 3.99", "energy_from_the_grain_eV": -0.3, "k_mesh": [4, 4, 2], "energy_eV": -1251535.1221782889, "stress_GPa": [[2.3451, -0.0, -0.0], [-0.0, 2.3451, 0.0], [-0.0, 0.0, -1.0169]], "total_site_moment_bohr_magnetons": 0.0, "start_made_by": "relaxation in the learned potential PET-OMat", "start_angstrom": {"symbols": ["Pt", "Pt", "Pt", "Pt", "Pt", "Pt", "Pt", "Pt", "Pt", "Pt", "W", "Pt", "Pt", "Pt", "Pt", "Pt", "Pt", "Pt", "Pt", "Pt", "Pt", "Pt", "Pt", "Pt", "Pt", "Pt", "Pt", "Pt", "Pt", "Pt", "Pt", "Pt", "Pt", "Pt", "Pt", "Pt", "Pt", "Pt", "Pt", "Pt", "Pt", "Pt", "Pt", "Pt", "Pt", "Pt", "Pt", "Pt", "Pt", "Pt", "Pt", "Pt", "Pt", "Pt", "Pt", "Pt", "Pt", "Pt", "Pt", "Pt", "Pt", "Pt", "Pt", "Pt", "Pt", "Pt", "Pt", "Pt", "Pt", "Pt", "Pt", "Pt", "Pt", "Pt", "Pt", "Pt", "Pt", "Pt", "Pt", "Pt", "Pt", "Pt", "Pt", "Pt", "Pt", "Pt", "Pt", "Pt", "Pt", "Pt", "Pt", "Pt", "Pt", "Pt", "Pt", "Pt", "Pt", "Pt", "Pt", "Pt"], "cell": [[8.357578, -2.785859, 0.0], [2.785859, 8.357578, 0.0], [0.0, 0.0, 20.254744]], "positions": [[8.403541, 2.784539, 16.391331], [2.748048, 2.821022, 16.391331], [2.798772, 5.549016, 16.400446], [5.575795, 2.802781, 16.030753], [8.352817, 0.056545, 16.400446], [9.769183, 4.269196, 18.316931], [4.237237, 4.211656, 18.295967], [6.914352, 1.393905, 18.295967], [1.382406, 1.336364, 18.316931], [1.397006, 4.19571, 18.373952], [8.361654, -2.768938, 0.015311], [8.395852, -0.05585, 0.015311], [8.326049, 2.790673, 0.015311], [2.825541, 2.814888, 0.015311], [2.755737, 5.661412, 0.015311], [1.382406, 1.336364, 1.968434], [9.754584, 1.409851, 1.911413], [9.769183, 4.269196, 1.968434], [4.237237, 4.211656, 1.989398], [6.914352, 1.393905, 1.989398], [2.748048, 2.821022, 3.894034], [2.798772, 5.549016, 3.884919], [8.361654, -2.768938, 4.25587], [8.352817, 0.056545, 3.884919], [8.403541, 2.784539, 3.894034], [3.105235, 6.46239, 14.024719], [8.046355, -0.85683, 14.024719], [7.484291, 3.139988, 14.022607], [9.754584, 1.409851, 14.388766], [3.667298, 2.465573, 14.022607], [7.852235, 1.099309, 12.122753], [1.711211, 2.286043, 12.124483], [9.440379, 3.319517, 12.124483], [3.299354, 4.506252, 12.122753], [8.361654, -2.768938, 12.048127], [9.754584, 1.409851, 10.142683], [3.615113, 2.543847, 10.142683], [3.043583, 6.414344, 10.142683], [8.108007, -0.808781, 10.142683], [7.536476, 3.061714, 10.142683], [3.299354, 4.506252, 8.162613], [5.575795, 2.802781, 8.237927], [7.852235, 1.099309, 8.162613], [1.711211, 2.286043, 8.160882], [9.440379, 3.319517, 8.160882], [8.046355, -0.85683, 6.260647], [7.484291, 3.139988, 6.262759], [9.754584, 1.409851, 5.896599], [3.667298, 2.465573, 6.262759], [3.105235, 6.46239, 6.260647], [2.82956, 0.025758, 16.400446], [8.32203, 5.579802, 16.400446], [5.557553, -0.024966, 16.391331], [8.361654, -2.768938, 16.029495], [5.594036, 5.630526, 16.391331], [4.166919, 1.464223, 18.295967], [7.042211, -1.390608, 18.316931], [4.109378, 6.996168, 18.316931], [6.98467, 4.141338, 18.295967], [4.182865, -1.376008, 18.373952], [5.575795, 2.802781, 0.015311], [5.587902, 5.553036, 0.015311], [2.717164, -0.017277, 0.015311], [8.434426, 5.622838, 0.015311], [5.563688, 0.052525, 0.015311], [6.98467, 4.141338, 1.989398], [4.182865, -1.376008, 1.911413], [4.166919, 1.464223, 1.989398], [7.042211, -1.390608, 1.968434], [4.109378, 6.996168, 1.968434], [8.32203, 5.579802, 3.884919], [5.557553, -0.024966, 3.894034], [5.575795, 2.802781, 4.254612], [5.594036, 5.630526, 3.894034], [2.82956, 0.025758, 3.884919], [5.913002, 0.894284, 14.022607], [5.238587, 4.711278, 14.022607], [1.916186, 0.332221, 14.024719], [4.182865, -1.376008, 14.388766], [9.235404, 5.273341, 14.024719], [5.059057, 6.667364, 12.124483], [7.279266, 5.079221, 12.122753], [3.872323, 0.526341, 12.122753], [6.092532, -1.061804, 12.124483], [5.575795, 2.802781, 12.047438], [4.182865, -1.376008, 10.142683], [9.187358, 5.334992, 10.142683], [5.834728, 0.842098, 10.142683], [5.316862, 4.763462, 10.142683], [1.964232, 0.27057, 10.142683], [6.092532, -1.061804, 8.160882], [8.361654, -2.768938, 8.237238], [5.059057, 6.667364, 8.160882], [7.279266, 5.079221, 8.162613], [3.872323, 0.526341, 8.162613], [5.238587, 4.711278, 6.262759], [1.916186, 0.332221, 6.260647], [4.182865, -1.376008, 5.896599], [9.235404, 5.273341, 6.260647], [5.913002, 0.894284, 6.262759]]}, "relaxed_by_dft_angstrom": {"symbols": ["Pt", "Pt", "Pt", "Pt", "Pt", "Pt", "Pt", "Pt", "Pt", "Pt", "W", "Pt", "Pt", "Pt", "Pt", "Pt", "Pt", "Pt", "Pt", "Pt", "Pt", "Pt", "Pt", "Pt", "Pt", "Pt", "Pt", "Pt", "Pt", "Pt", "Pt", "Pt", "Pt", "Pt", "Pt", "Pt", "Pt", "Pt", "Pt", "Pt", "Pt", "Pt", "Pt", "Pt", "Pt", "Pt", "Pt", "Pt", "Pt", "Pt", "Pt", "Pt", "Pt", "Pt", "Pt", "Pt", "Pt", "Pt", "Pt", "Pt", "Pt", "Pt", "Pt", "Pt", "Pt", "Pt", "Pt", "Pt", "Pt", "Pt", "Pt", "Pt", "Pt", "Pt", "Pt", "Pt", "Pt", "Pt", "Pt", "Pt", "Pt", "Pt", "Pt", "Pt", "Pt", "Pt", "Pt", "Pt", "Pt", "Pt", "Pt", "Pt", "Pt", "Pt", "Pt", "Pt", "Pt", "Pt", "Pt", "Pt"], "cell": [[8.357578, -2.785859, 0.0], [2.785859, 8.357578, 0.0], [0.0, 0.0, 20.254744]], "positions": [[8.395657, 2.782095, 16.394467], [2.755933, 2.823466, 16.394467], [2.793769, 5.555936, 16.402169], [5.575795, 2.802781, 16.032531], [8.35782, 0.049625, 16.402169], [9.772024, 4.266787, 18.319139], [4.237093, 4.215465, 18.295029], [6.914496, 1.390096, 18.295029], [1.379566, 1.338774, 18.319139], [1.397006, 4.19571, 18.377169], [8.361654, -2.768938, 0.015311], [8.399243, -0.057229, 0.015311], [8.311628, 2.780968, 0.015311], [2.839962, 2.824593, 0.015311], [2.752346, 5.66279, 0.015311], [1.379566, 1.338774, 1.966227], [9.754584, 1.409851, 1.908196], [9.772024, 4.266787, 1.966227], [4.237093, 4.215465, 1.990336], [6.914496, 1.390096, 1.990336], [2.755933, 2.823466, 3.890899], [2.793769, 5.555936, 3.883197], [8.361654, -2.768938, 4.272937], [8.35782, 0.049625, 3.883197], [8.395657, 2.782095, 3.890899], [3.101174, 6.457052, 14.020675], [8.050416, -0.851491, 14.020675], [7.487011, 3.137634, 14.02389], [9.754584, 1.409851, 14.392816], [3.664578, 2.467927, 14.02389], [7.850628, 1.10107, 12.122069], [1.709753, 2.28651, 12.123723], [9.441837, 3.319051, 12.123723], [3.300961, 4.504491, 12.122069], [8.361654, -2.768938, 12.046632], [9.754584, 1.409851, 10.142683], [3.615119, 2.54479, 10.142683], [3.045406, 6.413779, 10.142683], [8.106184, -0.808218, 10.142683], [7.53647, 3.060771, 10.142683], [3.300961, 4.504491, 8.163296], [5.575795, 2.802781, 8.236735], [7.850628, 1.10107, 8.163296], [1.709753, 2.28651, 8.161643], [9.441837, 3.319051, 8.161643], [8.050416, -0.851491, 6.264691], [7.487011, 3.137634, 6.261475], [9.754584, 1.409851, 5.89255], [3.664578, 2.467927, 6.261475], [3.101174, 6.457052, 6.264691], [2.822639, 0.020755, 16.402169], [8.328951, 5.584806, 16.402169], [5.55511, -0.017081, 16.394467], [8.361654, -2.768938, 16.012428], [5.59648, 5.622642, 16.394467], [4.16311, 1.464079, 18.295029], [7.039801, -1.393448, 18.319139], [4.111789, 6.999009, 18.319139], [6.988479, 4.141482, 18.295029], [4.182865, -1.376008, 18.377169], [5.575795, 2.802781, 0.015311], [5.597607, 5.538613, 0.015311], [2.715785, -0.020668, 0.015311], [8.435804, 5.626229, 0.015311], [5.553982, 0.066948, 0.015311], [6.988479, 4.141482, 1.990336], [4.182865, -1.376008, 1.908196], [4.16311, 1.464079, 1.990336], [7.039801, -1.393448, 1.966227], [4.111789, 6.999009, 1.966227], [8.328951, 5.584806, 3.883197], [5.55511, -0.017081, 3.890899], [5.575795, 2.802781, 4.252835], [5.59648, 5.622642, 3.890899], [2.822639, 0.020755, 3.883197], [5.910648, 0.891564, 14.02389], [5.240941, 4.713997, 14.02389], [1.921523, 0.32816, 14.020675], [4.182865, -1.376008, 14.392816], [9.230066, 5.277401, 14.020675], [5.059525, 6.668822, 12.123723], [7.277505, 5.077614, 12.122069], [3.874084, 0.527947, 12.122069], [6.092065, -1.063261, 12.123723], [5.575795, 2.802781, 12.048631], [4.182865, -1.376008, 10.142683], [9.186793, 5.33317, 10.142683], [5.833785, 0.842105, 10.142683], [5.317804, 4.763456, 10.142683], [1.964796, 0.272391, 10.142683], [6.092065, -1.063261, 8.161643], [8.361654, -2.768938, 8.238733], [5.059525, 6.668822, 8.161643], [7.277505, 5.077614, 8.163296], [3.874084, 0.527947, 8.163296], [5.240941, 4.713997, 6.261475], [1.921523, 0.32816, 6.264691], [4.182865, -1.376008, 5.89255], [9.230066, 5.277401, 6.264691], [5.910648, 0.891564, 6.261475]]}}, {"cell": "Σ5(100) twist boundary with one W", "site": "in place of one Pt, 0.1 Å from site 3, with like sites only 2.73 Å apart, 12 neighbours at 2.68–2.88 Å and the next at 3.93", "energy_from_the_grain_eV": -0.049, "k_mesh": [4, 4, 2], "energy_eV": -1251534.8708262811, "stress_GPa": [[2.4381, 0.0132, -0.147], [0.0132, 2.4401, -0.0287], [-0.147, -0.0287, -0.8302]], "total_site_moment_bohr_magnetons": 0.0, "start_made_by": "relaxation in the learned potential PET-OMat", "start_angstrom": {"symbols": ["Pt", "Pt", "Pt", "Pt", "Pt", "Pt", "Pt", "Pt", "Pt", "Pt", "Pt", "Pt", "Pt", "Pt", "Pt", "Pt", "Pt", "Pt", "Pt", "Pt", "Pt", "Pt", "Pt", "Pt", "Pt", "Pt", "Pt", "Pt", "Pt", "Pt", "Pt", "Pt", "Pt", "Pt", "Pt", "Pt", "Pt", "Pt", "Pt", "Pt", "Pt", "Pt", "Pt", "Pt", "Pt", "Pt", "Pt", "Pt", "Pt", "Pt", "Pt", "Pt", "Pt", "Pt", "Pt", "Pt", "Pt", "Pt", "Pt", "Pt", "Pt", "Pt", "Pt", "Pt", "Pt", "Pt", "Pt", "Pt", "W", "Pt", "Pt", "Pt", "Pt", "Pt", "Pt", "Pt", "Pt", "Pt", "Pt", "Pt", "Pt", "Pt", "Pt", "Pt", "Pt", "Pt", "Pt", "Pt", "Pt", "Pt", "Pt", "Pt", "Pt", "Pt", "Pt", "Pt", "Pt", "Pt", "Pt", "Pt"], "cell": [[8.357578, -2.785859, 0.0], [2.785859, 8.357578, 0.0], [0.0, 0.0, 20.254744]], "positions": [[8.409856, 2.809084, 16.400536], [2.702918, 2.806635, 16.374957], [2.802124, 5.54463, 16.380559], [5.552388, 2.788848, 16.031254], [8.335003, 0.080984, 16.391263], [9.74183, 4.248352, 18.301226], [4.220768, 4.188494, 18.285201], [6.901515, 1.391953, 18.308298], [1.377522, 1.35719, 18.299902], [1.386815, 4.199722, 18.369813], [8.314779, -2.754573, 0.044515], [8.33503, -0.03525, 0.060079], [8.327092, 2.790791, 0.029181], [2.77663, 2.803808, 0.023377], [2.763722, 5.613128, 0.016464], [1.298502, 1.33386, 2.006147], [9.7532, 1.411526, 1.920555], [9.727336, 4.302683, 2.007404], [4.215752, 4.192831, 1.997411], [6.915512, 1.363979, 1.983369], [2.691876, 2.789867, 3.898257], [2.77891, 5.539919, 3.891375], [8.300727, -2.725362, 4.175799], [8.297359, 0.048364, 3.871705], [8.407178, 2.786183, 3.879928], [3.12885, 6.471596, 14.020288], [8.053191, -0.861437, 14.025336], [7.493583, 3.128872, 14.029082], [9.753264, 1.420852, 14.376539], [3.676106, 2.479349, 14.024], [7.863136, 1.098393, 12.123015], [1.726944, 2.288495, 12.124063], [9.457713, 3.317728, 12.125148], [3.32061, 4.509152, 12.121056], [8.376466, -2.768914, 12.046977], [9.777593, 1.410379, 10.144603], [3.639366, 2.542315, 10.143784], [3.067456, 6.41589, 10.142988], [8.125066, -0.807109, 10.143499], [7.55902, 3.061002, 10.138685], [3.333804, 4.50338, 8.169007], [5.5985, 2.800824, 8.231147], [7.875848, 1.103428, 8.163416], [1.738877, 2.286523, 8.164272], [9.47044, 3.319887, 8.157656], [8.082041, -0.846844, 6.267491], [7.506717, 3.134762, 6.253525], [9.785801, 1.428946, 5.923048], [3.684263, 2.481642, 6.248131], [3.133438, 6.473444, 6.253752], [2.836371, 0.021612, 16.400049], [8.297286, 5.570615, 16.390748], [5.568553, -0.040411, 16.390598], [8.361907, -2.770038, 16.040724], [5.568125, 5.631937, 16.381172], [4.161452, 1.460248, 18.296115], [7.007735, -1.381215, 18.283203], [4.124842, 6.973914, 18.296589], [6.951186, 4.127744, 18.296038], [4.177577, -1.379578, 18.373065], [5.555613, 2.786451, 0.023661], [5.582191, 5.563385, 0.019393], [2.751578, 0.00709, 0.027174], [8.378635, 5.611184, 0.046376], [5.579581, 0.00349, 0.057501], [6.94114, 4.140093, 2.000819], [4.19971, -1.363325, 1.924697], [4.151377, 1.480024, 1.995955], [6.964639, -1.381838, 2.009278], [4.116975, 6.958809, 1.982222], [8.295984, 5.596483, 3.890482], [5.550834, -0.037645, 3.869193], [5.574143, 2.79982, 4.236169], [5.544354, 5.660376, 3.893605], [2.809253, 0.031442, 3.876835], [5.913165, 0.889969, 14.026304], [5.265317, 4.708074, 14.016609], [1.928274, 0.342645, 14.026009], [4.188842, -1.378091, 14.379475], [9.249062, 5.268844, 14.027707], [5.080624, 6.671274, 12.120327], [7.298288, 5.07418, 12.11925], [3.889265, 0.531046, 12.12151], [6.105532, -1.063369, 12.123399], [5.593443, 2.800843, 12.046103], [4.204269, -1.373657, 10.135749], [9.205306, 5.333618, 10.140219], [5.856249, 0.842138, 10.139706], [5.3423, 4.763873, 10.139422], [1.986596, 0.274055, 10.141369], [6.113164, -1.057892, 8.151944], [8.380636, -2.764469, 8.240849], [5.079755, 6.673744, 8.157366], [7.304246, 5.078292, 8.155375], [3.898197, 0.532908, 8.152526], [5.274409, 4.71436, 6.260174], [1.91895, 0.336318, 6.255133], [4.193132, -1.363111, 5.902054], [9.266907, 5.272771, 6.257444], [5.931081, 0.89748, 6.247762]]}, "relaxed_by_dft_angstrom": {"symbols": ["Pt", "Pt", "Pt", "Pt", "Pt", "Pt", "Pt", "Pt", "Pt", "Pt", "Pt", "Pt", "Pt", "Pt", "Pt", "Pt", "Pt", "Pt", "Pt", "Pt", "Pt", "Pt", "Pt", "Pt", "Pt", "Pt", "Pt", "Pt", "Pt", "Pt", "Pt", "Pt", "Pt", "Pt", "Pt", "Pt", "Pt", "Pt", "Pt", "Pt", "Pt", "Pt", "Pt", "Pt", "Pt", "Pt", "Pt", "Pt", "Pt", "Pt", "Pt", "Pt", "Pt", "Pt", "Pt", "Pt", "Pt", "Pt", "Pt", "Pt", "Pt", "Pt", "Pt", "Pt", "Pt", "Pt", "Pt", "Pt", "W", "Pt", "Pt", "Pt", "Pt", "Pt", "Pt", "Pt", "Pt", "Pt", "Pt", "Pt", "Pt", "Pt", "Pt", "Pt", "Pt", "Pt", "Pt", "Pt", "Pt", "Pt", "Pt", "Pt", "Pt", "Pt", "Pt", "Pt", "Pt", "Pt", "Pt", "Pt"], "cell": [[8.357578, -2.785859, 0.0], [2.785859, 8.357578, 0.0], [0.0, 0.0, 20.254744]], "positions": [[8.40958, 2.813769, 16.396757], [2.706224, 2.802224, 16.379298], [2.800726, 5.54399, 16.378429], [5.555359, 2.790382, 16.037293], [8.337413, 0.087437, 16.383717], [9.745047, 4.25022, 18.298673], [4.221577, 4.184959, 18.284116], [6.911948, 1.388734, 18.312619], [1.374259, 1.361884, 18.30035], [1.390657, 4.204162, 18.366374], [8.314766, -2.750503, 0.043824], [8.336226, -0.03641, 0.063784], [8.333728, 2.788879, 0.031801], [2.775634, 2.804304, 0.022476], [2.770945, 5.615533, 0.011006], [1.288515, 1.328992, 2.017247], [9.7705, 1.412647, 1.92197], [9.742015, 4.295275, 2.008832], [4.218736, 4.187899, 2.001385], [6.921703, 1.364602, 1.979331], [2.692591, 2.786574, 3.902157], [2.788426, 5.539775, 3.893352], [8.301954, -2.729572, 4.184507], [8.294816, 0.044471, 3.872492], [8.410621, 2.779952, 3.872804], [3.125507, 6.474628, 14.022105], [8.053962, -0.859388, 14.023147], [7.487397, 3.126018, 14.028718], [9.749747, 1.424758, 14.372048], [3.671709, 2.482799, 14.023896], [7.859994, 1.100462, 12.122092], [1.723115, 2.288208, 12.124358], [9.456237, 3.318245, 12.126632], [3.320523, 4.509714, 12.122767], [8.375206, -2.771655, 12.0477], [9.777955, 1.411946, 10.147322], [3.636708, 2.539351, 10.143744], [3.067362, 6.416058, 10.142102], [8.122129, -0.8073, 10.144365], [7.555376, 3.061875, 10.138137], [3.332046, 4.502744, 8.171691], [5.596369, 2.798524, 8.228688], [7.874867, 1.109875, 8.166895], [1.731944, 2.2864, 8.165899], [9.470803, 3.324627, 8.156968], [8.081373, -0.839228, 6.270843], [7.511677, 3.133409, 6.249267], [9.790132, 1.431532, 5.93043], [3.681315, 2.483427, 6.25146], [3.125676, 6.475967, 6.252379], [2.834946, 0.018842, 16.401382], [8.291742, 5.571565, 16.387708], [5.568476, -0.035431, 16.393264], [8.363568, -2.765203, 16.038553], [5.565991, 5.63191, 16.382107], [4.166443, 1.457479, 18.299606], [7.010117, -1.387199, 18.265137], [4.126106, 6.974833, 18.293585], [6.949997, 4.128116, 18.294308], [4.182252, -1.377496, 18.373685], [5.557439, 2.783577, 0.02254], [5.586032, 5.559439, 0.014466], [2.752546, 0.010318, 0.027096], [8.379104, 5.603176, 0.045135], [5.593099, -0.003887, 0.058005], [6.937612, 4.13612, 2.002342], [4.196435, -1.362091, 1.920281], [4.147868, 1.487687, 1.995369], [6.956115, -1.382333, 2.0287], [4.132808, 6.946289, 1.978004], [8.302238, 5.599125, 3.884387], [5.544475, -0.032503, 3.867875], [5.583284, 2.799339, 4.238095], [5.551973, 5.655887, 3.897561], [2.814493, 0.025962, 3.874881], [5.909767, 0.887651, 14.027406], [5.263834, 4.70952, 14.017748], [1.928946, 0.344821, 14.027927], [4.186383, -1.376641, 14.377406], [9.243346, 5.271241, 14.026189], [5.079699, 6.674567, 12.121339], [7.292818, 5.072889, 12.116838], [3.890118, 0.530977, 12.122806], [6.105065, -1.066399, 12.122285], [5.591287, 2.800067, 12.04707], [4.201608, -1.373494, 10.134414], [9.203392, 5.331608, 10.140013], [5.854525, 0.840945, 10.138859], [5.337031, 4.763238, 10.138809], [1.983892, 0.274619, 10.141488], [6.113285, -1.058309, 8.151998], [8.381302, -2.765787, 8.239033], [5.078207, 6.676385, 8.152088], [7.297419, 5.076492, 8.157147], [3.894976, 0.532638, 8.151398], [5.272478, 4.711856, 6.260455], [1.912687, 0.34263, 6.246701], [4.186663, -1.362585, 5.908872], [9.255709, 5.282806, 6.258555], [5.927796, 0.898281, 6.24537]]}}, {"cell": "Σ5(100) twist boundary with one W", "site": "in place of one Pt, 0.1 Å from site 1, with like sites only 2.56 Å apart, 10 neighbours at 2.49–2.91 Å and the next at 3.63", "energy_from_the_grain_eV": 0.214, "k_mesh": [4, 4, 2], "energy_eV": -1251534.6077185385, "stress_GPa": [[2.421, -0.0702, 0.1459], [-0.0702, 2.3135, -0.1119], [0.1459, -0.1119, -1.075]], "total_site_moment_bohr_magnetons": 0.0, "start_made_by": "relaxation in the learned potential PET-OMat", "start_angstrom": {"symbols": ["Pt", "Pt", "Pt", "Pt", "Pt", "Pt", "Pt", "Pt", "Pt", "Pt", "Pt", "Pt", "Pt", "Pt", "Pt", "Pt", "Pt", "Pt", "Pt", "Pt", "Pt", "Pt", "Pt", "Pt", "Pt", "Pt", "Pt", "Pt", "Pt", "Pt", "Pt", "Pt", "Pt", "Pt", "Pt", "Pt", "Pt", "Pt", "Pt", "Pt", "Pt", "Pt", "Pt", "Pt", "Pt", "Pt", "Pt", "Pt", "Pt", "Pt", "Pt", "Pt", "Pt", "Pt", "Pt", "Pt", "Pt", "Pt", "Pt", "Pt", "Pt", "Pt", "Pt", "Pt", "Pt", "Pt", "Pt", "Pt", "Pt", "Pt", "Pt", "Pt", "Pt", "Pt", "Pt", "Pt", "Pt", "Pt", "Pt", "Pt", "Pt", "Pt", "Pt", "Pt", "Pt", "Pt", "Pt", "Pt", "Pt", "Pt", "Pt", "Pt", "Pt", "Pt", "Pt", "Pt", "Pt", "Pt", "W", "Pt"], "cell": [[8.357578, -2.785859, 0.0], [2.785859, 8.357578, 0.0], [0.0, 0.0, 20.254744]], "positions": [[8.430591, 2.806386, 16.384139], [2.740323, 2.790497, 16.395042], [2.81218, 5.524866, 16.387877], [5.582727, 2.801278, 16.037799], [8.365956, 0.067406, 16.392449], [9.767766, 4.242931, 18.290473], [4.257424, 4.18966, 18.29066], [6.930572, 1.397654, 18.291138], [1.409116, 1.347714, 18.291762], [1.412397, 4.194182, 18.367487], [8.373709, -2.777216, 0.020827], [8.388981, -0.010443, 0.01432], [8.359312, 2.786008, 0.021782], [2.835625, 2.804605, 0.009229], [2.806541, 5.602519, 0.015082], [1.415534, 1.345802, 1.986967], [9.786552, 1.398526, 1.907833], [9.78188, 4.240653, 2.001064], [4.272067, 4.176755, 1.992769], [6.930815, 1.39688, 1.996928], [2.758483, 2.765227, 3.886362], [2.844056, 5.495358, 3.901281], [8.356427, -2.762886, 4.254227], [8.3929, 0.076852, 3.885967], [8.461133, 2.786473, 3.878789], [3.096397, 6.474719, 14.025502], [8.032273, -0.85451, 14.025448], [7.476756, 3.140062, 14.026587], [9.745021, 1.410188, 14.380328], [3.662529, 2.4826, 14.031586], [7.837009, 1.109414, 12.117968], [1.701113, 2.277603, 12.131763], [9.42092, 3.328824, 12.115855], [3.259501, 4.514061, 12.136358], [8.35605, -2.760837, 12.04447], [9.731315, 1.419352, 10.129813], [3.599057, 2.560817, 10.146743], [3.02196, 6.426591, 10.134523], [8.088871, -0.793195, 10.135296], [7.510324, 3.075462, 10.140175], [3.272224, 4.537675, 8.138526], [5.562444, 2.819423, 8.230208], [7.822082, 1.111805, 8.138149], [1.675715, 2.305466, 8.1528], [9.410815, 3.374505, 8.124377], [7.949091, -0.888837, 6.216553], [7.513029, 3.171937, 6.232335], [9.756406, 1.433724, 5.908788], [3.641459, 2.486228, 6.269911], [3.005205, 6.561974, 6.230354], [2.86131, 0.023738, 16.389305], [8.311563, 5.572069, 16.389512], [5.601443, -0.049528, 16.38404], [8.364482, -2.773679, 16.0364], [5.576999, 5.645232, 16.390443], [4.19806, 1.452652, 18.286489], [7.034131, -1.382639, 18.292449], [4.141414, 6.973506, 18.290538], [6.987898, 4.129548, 18.290731], [4.195041, -1.385652, 18.366034], [5.594991, 2.783933, 0.011737], [5.612095, 5.555241, 0.021615], [2.778943, -0.002886, 0.009742], [8.399431, 5.588456, 0.018766], [5.577237, 0.021086, 0.020041], [7.005362, 4.134946, 2.007836], [4.207507, -1.393889, 1.933059], [4.202373, 1.437508, 1.997651], [7.033436, -1.389827, 2.005401], [4.152622, 6.970618, 2.002622], [8.38807, 5.523767, 4.000913], [5.609282, -0.076305, 3.90531], [5.610114, 2.786557, 4.253766], [5.605113, 5.630247, 3.885033], [2.863087, 0.004728, 3.90563], [5.899983, 0.906119, 14.024812], [5.23546, 4.724685, 14.029705], [1.910632, 0.339885, 14.032554], [4.181913, -1.37161, 14.377756], [9.231743, 5.27633, 14.019209], [5.042499, 6.68068, 12.120569], [7.260286, 5.092038, 12.124577], [3.879874, 0.542398, 12.1335], [6.086176, -1.051573, 12.118989], [5.554739, 2.840211, 12.059717], [4.163859, -1.363861, 10.142786], [9.167926, 5.342566, 10.155516], [5.822616, 0.860369, 10.140701], [5.276281, 4.779974, 10.144087], [1.959476, 0.284468, 10.142962], [6.061084, -1.092221, 8.130202], [8.329227, -2.740861, 8.219217], [5.023974, 6.676598, 8.141852], [7.255734, 5.082584, 8.143571], [3.850494, 0.540131, 8.170292], [5.218868, 4.689121, 6.240554], [1.901759, 0.36378, 6.259658], [4.204842, -1.466814, 5.920579], [9.183679, 5.320926, 6.380339], [5.844727, 0.898611, 6.259091]]}, "relaxed_by_dft_angstrom": {"symbols": ["Pt", "Pt", "Pt", "Pt", "Pt", "Pt", "Pt", "Pt", "Pt", "Pt", "Pt", "Pt", "Pt", "Pt", "Pt", "Pt", "Pt", "Pt", "Pt", "Pt", "Pt", "Pt", "Pt", "Pt", "Pt", "Pt", "Pt", "Pt", "Pt", "Pt", "Pt", "Pt", "Pt", "Pt", "Pt", "Pt", "Pt", "Pt", "Pt", "Pt", "Pt", "Pt", "Pt", "Pt", "Pt", "Pt", "Pt", "Pt", "Pt", "Pt", "Pt", "Pt", "Pt", "Pt", "Pt", "Pt", "Pt", "Pt", "Pt", "Pt", "Pt", "Pt", "Pt", "Pt", "Pt", "Pt", "Pt", "Pt", "Pt", "Pt", "Pt", "Pt", "Pt", "Pt", "Pt", "Pt", "Pt", "Pt", "Pt", "Pt", "Pt", "Pt", "Pt", "Pt", "Pt", "Pt", "Pt", "Pt", "Pt", "Pt", "Pt", "Pt", "Pt", "Pt", "Pt", "Pt", "Pt", "Pt", "W", "Pt"], "cell": [[8.357578, -2.785859, 0.0], [2.785859, 8.357578, 0.0], [0.0, 0.0, 20.254744]], "positions": [[8.426927, 2.808236, 16.386816], [2.737425, 2.79177, 16.389397], [2.807021, 5.527543, 16.39046], [5.580969, 2.804837, 16.041801], [8.361262, 0.070572, 16.390702], [9.765862, 4.243474, 18.290383], [4.252421, 4.189778, 18.290507], [6.930734, 1.401979, 18.292351], [1.40229, 1.355545, 18.289275], [1.414532, 4.197535, 18.367643], [8.372622, -2.774454, 0.017616], [8.384794, -0.004898, 0.013269], [8.359746, 2.788353, 0.021978], [2.830615, 2.807262, 0.011988], [2.805973, 5.603342, 0.018338], [1.408526, 1.350682, 1.987041], [9.782608, 1.3966, 1.915374], [9.785646, 4.236855, 2.002626], [4.270665, 4.176885, 1.997482], [6.92584, 1.403049, 1.999144], [2.748903, 2.767507, 3.893197], [2.852359, 5.497503, 3.90243], [8.366583, -2.762079, 4.232131], [8.370626, 0.074576, 3.892564], [8.453146, 2.782369, 3.881823], [3.099516, 6.473542, 14.030017], [8.042204, -0.852672, 14.023294], [7.479196, 3.135275, 14.027506], [9.751416, 1.411663, 14.37512], [3.668696, 2.483505, 14.029225], [7.835736, 1.110453, 12.116755], [1.701921, 2.281537, 12.132403], [9.424099, 3.329179, 12.119037], [3.26721, 4.514935, 12.13854], [8.358546, -2.760342, 12.046963], [9.732527, 1.422424, 10.135654], [3.603093, 2.558195, 10.153403], [3.019996, 6.428013, 10.139104], [8.087428, -0.797084, 10.133608], [7.515308, 3.077944, 10.129273], [3.266387, 4.529122, 8.146437], [5.560045, 2.821625, 8.232613], [7.826999, 1.107535, 8.136151], [1.681266, 2.295865, 8.164506], [9.415374, 3.376634, 8.10759], [7.971499, -0.892945, 6.220829], [7.500349, 3.159897, 6.232868], [9.766714, 1.411613, 5.905766], [3.642566, 2.481747, 6.270225], [3.000238, 6.561161, 6.233356], [2.853455, 0.025391, 16.392472], [8.307702, 5.572727, 16.389198], [5.595959, -0.044582, 16.387937], [8.361492, -2.770937, 16.038421], [5.572811, 5.64765, 16.389112], [4.193927, 1.454134, 18.285626], [7.028965, -1.381594, 18.290505], [4.140852, 6.977086, 18.292445], [6.981798, 4.133799, 18.29086], [4.193164, -1.383825, 18.365521], [5.590306, 2.785436, 0.011021], [5.610762, 5.556935, 0.018265], [2.777524, 0.002875, 0.005628], [8.398959, 5.587984, 0.018371], [5.577593, 0.02416, 0.019337], [7.005854, 4.139839, 2.004257], [4.207799, -1.391414, 1.92645], [4.19593, 1.441233, 1.998137], [7.029943, -1.388307, 2.002865], [4.158894, 6.96997, 1.997921], [8.406367, 5.522778, 4.001612], [5.590938, -0.07684, 3.903188], [5.603107, 2.788102, 4.252584], [5.624603, 5.625225, 3.888221], [2.854671, 0.001621, 3.900948], [5.901319, 0.900721, 14.025046], [5.247107, 4.720889, 14.030761], [1.916294, 0.338265, 14.032432], [4.187565, -1.371522, 14.38016], [9.23583, 5.278131, 14.022443], [5.046205, 6.681916, 12.127312], [7.262693, 5.089596, 12.126302], [3.88487, 0.538859, 12.135481], [6.090196, -1.058745, 12.12184], [5.563047, 2.837717, 12.056333], [4.170328, -1.366506, 10.14057], [9.163094, 5.33854, 10.156076], [5.831341, 0.85343, 10.140926], [5.279328, 4.783214, 10.148044], [1.962669, 0.282826, 10.151589], [6.063837, -1.10374, 8.109672], [8.322799, -2.745338, 8.217337], [5.015597, 6.68047, 8.148548], [7.246186, 5.08229, 8.124886], [3.862688, 0.541435, 8.177941], [5.195047, 4.695141, 6.241864], [1.917495, 0.354106, 6.262799], [4.194665, -1.457878, 5.931436], [9.18896, 5.325633, 6.362326], [5.851529, 0.904162, 6.254919]]}}], "run_times": ["r²SCAN equation of state in the DFT code (1 atoms): 10 s on 16 vCPUs (Intel Xeon).", "vibrations with the learned potential PET-OMat (108 atoms): 93 s on 16 vCPUs (AMD EPYC).", "search for sites, and vibrations, with the learned potential PET-OMat, 4 runs (88 to 108 atoms): 73 to 171 s each on 16 vCPUs (Intel Xeon).", "r²SCAN relaxation, 12 runs (88 to 108 atoms): 51 to 490 s each on 16 vCPUs (AMD EPYC).", "search for the boundary's structure with the learned potential PET-OMat, 3 runs (88 to 100 atoms): 73 to 100 s each on 16 vCPUs (AMD EPYC).", "r²SCAN relaxation, 2 runs (100 atoms): 288 to 345 s each on 60 vCPUs (AMD EPYC)."]}